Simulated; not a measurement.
{"material": "Br in W at 900 K", "family": "solutes at the grain boundaries of liners, plugs and other chip metals", "design": {"metal": "W", "solute": "Br", "kelvin": 900}, "subject": "A solute's segregation to high-angle grain boundaries of a metal", "method": "The DFT code: r²SCAN with PAW at 420 eV and Gaussian smearing of 0.2 eV, extrapolated to none, with spin where the host is Co, and a starting spin on solutes that may keep one. One solute lies in a crystal of 96 to 128 atoms, or at one of three high-angle boundaries in a periodic bicrystal of 80 to 112. The learned potential PET-OMat (or PET-MAD, for Ti, and for O and F in Co, Mo and W) picks up to four sites at each, and DFT relaxes them. The boundaries' widths, the harmonic vibrations and the thermal expansion come from such a potential. White and Coghlan's isotherm combines the sites. Each energy is corrected, from DFT's stress, for the strain that the cell would release if the grain could swell or the boundary widen. The boundary's stiffness is the potential's.", "check_against_measurements": {"summary": "No usable free energy of one solute was found measured in any of these metals, so the checks are on others. On fourteen pairs in Cu, Ni, Al, Pt and Nb, the change between two solutes was 0.28 eV off, against 0.46 for predicting no change, and on ten in Fe it was 0.55 against 0.35, mostly since P and S were 1.1 and 0.7 eV too strong, with nearly every large change in the right direction. The measured values were about 0.6 of ours, so the error grows with the strength. Four pairs in hcp metals were checked, which is too few for a verdict. Ca and Y in Mg (−0.37 and −0.25 eV) were near the −0.32 and −0.27 that we derived from single boundaries' profiles (Mouhib 2024, whose own value from the peak is about −0.16, and Robson 2016). Co and Cr in Zr were too strong by 1.2 and 0.5 eV, against tracer diffusion's −0.07 and 0 (Corvalán Moya 2007), and the cause is unchecked. In an as-grown Ru film, which needn't be at equilibrium, one impurity that segregates in our calculation wasn't enriched at the boundaries (Wang and co-workers). Nothing checks the deepest site or the added volume, and the clean boundaries' energies, which the reports print, failed a check against hot metals, by threefold in W and Mo.", "properties": {"free energy of segregation to the boundaries": {"bar": "unchecked", "least_change_taken_as_resolved": "0.7 eV"}}, "failed": {"a clean boundary's energy": "an error in a change of 0.60 in the logarithm, against a bar of 0.30 and 0.50 for predicting no change"}}, "limits": "Three ordered boundaries stand for a polycrystal's. The sites fill independently, so solutes neither attract nor repel one another, beyond their own images 5 to 10 Å away. Whether the solute would dissolve or precipitate isn't tested. A site is set aside if the boundary rebuilds around it and stays so without the solute. In the small cell one grain can slide about 1 Å towards a solute. Such sites are kept, and their number is rough. A solute with no preference comes out near −0.05 eV, since the sites that are counted can make several monolayers. The boundaries in Ti, hcp Co and Au include twins or other boundaries of low energy, since some that are more general rebuild in the potential. r²SCAN in the DFT code gives hcp Co a fault of −75 mJ/m², against a measured 27 (Korner 1983), and magnetises Pd, which is held nonmagnetic here. The causes are unchecked. A solute with spin starts from one state in each cell, and no lower one is sought. In test cells of non-magnetic metals, of which only Cu's had a grain boundary, other starts lowered none by more than 0.13 eV, except Co in Au (0.7 eV). At the twist boundaries of Ti and hcp Co, the k-mesh lacks some of the cell's symmetry along its long axis, which the DFT code may warn of. The effect wasn't measured.", "values": [{"property": "volume that one dissolved atom adds", "value": 1.502, "unit": "Å³"}, {"property": "free energy of segregation to the boundaries", "value": -1.821, "unit": "eV"}, {"property": "segregation energy at the deepest site that was calculated", "value": -3.204, "unit": "eV"}], "free_energy_of_segregation_eV_by_kelvin": {"400": -1.822, "500": -1.822, "600": -1.822, "700": -1.822, "800": -1.822, "900": -1.821}, "report": "W is bcc here, with a = 3.169 Å and a bulk modulus of 320 GPa.\nIn the grain, Br (in place of one W, 14 neighbours at 2.74–3.26 Å and the next at 4.44) changes the volume by +1.50 Å³, or +9% of one W atom's. The learned potential PET-OMat relaxed that cell, and r²SCAN relaxed it further.\nThe energy to move one Br from the grain to each site, without vibrations, so that a negative one attracts it. The learned potential PET-OMat picked and first relaxed these sites, and r²SCAN in the DFT code relaxed them further wherever its forces asked for that. A site's number names a place in that clean boundary, and is the same for every solute in this metal. Its count can take in other sites that are nearly alike.\n  Σ3(111) tilt, clean 2.58 J/m² at 0 K:\n    -1.84 eV, counted as 11.5 sites/nm² (in place of one W, 0.7 Å from site 2, 3 neighbours at 2.58 Å and the next at 2.98)\n    -1.82 eV, counted as 5.7 sites/nm² (in place of one W, 0.0 Å from site 3, 14 neighbours at 2.90–3.34 Å and the next at 4.47)\n    -1.50 eV, counted as 11.5 sites/nm² (in place of one W, 0.5 Å from site 1, with like sites only 2.49 Å apart, 11 neighbours at 2.43–3.32 Å and the next at 3.96)\n  Σ5(310) tilt, clean 2.38 J/m² at 0 K:\n    -1.82 eV, counted as 6.3 sites/nm² (in place of one W, 0.6 Å from site 2, 11 neighbours at 2.55–3.44 Å and the next at 3.66)\n    -1.82 eV, counted as 12.6 sites/nm² (in place of one W, 0.2 Å from site 1, with like sites only 2.57 Å apart, 6 neighbours at 2.50–2.88 Å and the next at 3.07)\n    -1.29 eV, counted as 12.6 sites/nm² (in place of one W, 0.6 Å from site 3, 4 neighbours at 2.49–2.69 Å and the next at 2.91)\n  Σ5(210) tilt, clean 2.93 J/m² at 0 K:\n    -3.20 eV, counted as 4.5 sites/nm² (in place of one W, 0.3 Å from site 1, 6 neighbours at 2.54–2.81 Å and the next at 3.27)\n    -2.99 eV, counted as 4.5 sites/nm² (in place of one W, 0.5 Å from site 4, 6 neighbours at 2.49–2.90 Å and the next at 3.29)\n    Sites set aside, since the metal stayed rebuilt in the potential once the solute was gone: 3.\nTo the three boundaries together, at 900 K and a quarter of a monolayer, the free energy of segregation is -1.82 eV. It would be -1.97 without the vibrations and thermal expansion, which are the learned potential's, on the structures that it relaxed.", "cells": [{"cell": "clean grain", "k_mesh": [6, 6, 6], "energy_eV": -1330853.9643856292, "stress_GPa": [[0.0317, 0.0, -0.0], [0.0, 0.0317, 0.0], [-0.0, 0.0, 0.0317]], "total_site_moment_bohr_magnetons": 0.0, "start_made_by": "the ideal lattice", "start_angstrom": {"symbols": ["W", "W", "W", "W", "W", "W", "W", "W", "W", "W", "W", "W", "W", "W", "W", "W", "W", "W", "W", "W", "W", "W", "W", "W", "W", "W", "W", "W", "W", "W", "W", "W", "W", "W", "W", "W", "W", "W", "W", "W", "W", "W", "W", "W", "W", "W", "W", "W", "W", "W", "W", "W", "W", "W", "W", "W", "W", "W", "W", "W", "W", "W", "W", "W", "W", "W", "W", "W", "W", "W", "W", "W", "W", "W", "W", "W", "W", "W", "W", "W", "W", "W", "W", "W", "W", "W", "W", "W", "W", "W", "W", "W", "W", "W", "W", "W", "W", "W", "W", "W", "W", "W", "W", "W", "W", "W", "W", "W", "W", "W", "W", "W", "W", "W", "W", "W", "W", "W", "W", "W", "W", "W", "W", "W", "W", "W", "W", "W"], "cell": [[12.6752, 0.0, 0.0], [0.0, 12.6752, 0.0], [0.0, 0.0, 12.6752]], "positions": [[0.0, 0.0, 0.0], [1.5844, 1.5844, 1.5844], [0.0, 0.0, 3.1688], [1.5844, 1.5844, 4.7532], [0.0, 0.0, 6.3376], [1.5844, 1.5844, 7.922], [0.0, 0.0, 9.5064], [1.5844, 1.5844, 11.0908], [0.0, 3.1688, 0.0], [1.5844, 4.7532, 1.5844], [0.0, 3.1688, 3.1688], [1.5844, 4.7532, 4.7532], [0.0, 3.1688, 6.3376], [1.5844, 4.7532, 7.922], [0.0, 3.1688, 9.5064], [1.5844, 4.7532, 11.0908], [0.0, 6.3376, 0.0], [1.5844, 7.922, 1.5844], [0.0, 6.3376, 3.1688], [1.5844, 7.922, 4.7532], [0.0, 6.3376, 6.3376], [1.5844, 7.922, 7.922], [0.0, 6.3376, 9.5064], [1.5844, 7.922, 11.0908], [0.0, 9.5064, 0.0], [1.5844, 11.0908, 1.5844], [0.0, 9.5064, 3.1688], [1.5844, 11.0908, 4.7532], [0.0, 9.5064, 6.3376], [1.5844, 11.0908, 7.922], [0.0, 9.5064, 9.5064], [1.5844, 11.0908, 11.0908], [3.1688, 0.0, 0.0], [4.7532, 1.5844, 1.5844], [3.1688, 0.0, 3.1688], [4.7532, 1.5844, 4.7532], [3.1688, 0.0, 6.3376], [4.7532, 1.5844, 7.922], [3.1688, 0.0, 9.5064], [4.7532, 1.5844, 11.0908], [3.1688, 3.1688, 0.0], [4.7532, 4.7532, 1.5844], [3.1688, 3.1688, 3.1688], [4.7532, 4.7532, 4.7532], [3.1688, 3.1688, 6.3376], [4.7532, 4.7532, 7.922], [3.1688, 3.1688, 9.5064], [4.7532, 4.7532, 11.0908], [3.1688, 6.3376, 0.0], [4.7532, 7.922, 1.5844], [3.1688, 6.3376, 3.1688], [4.7532, 7.922, 4.7532], [3.1688, 6.3376, 6.3376], [4.7532, 7.922, 7.922], [3.1688, 6.3376, 9.5064], [4.7532, 7.922, 11.0908], [3.1688, 9.5064, 0.0], [4.7532, 11.0908, 1.5844], [3.1688, 9.5064, 3.1688], [4.7532, 11.0908, 4.7532], [3.1688, 9.5064, 6.3376], [4.7532, 11.0908, 7.922], [3.1688, 9.5064, 9.5064], [4.7532, 11.0908, 11.0908], [6.3376, 0.0, 0.0], [7.922, 1.5844, 1.5844], [6.3376, 0.0, 3.1688], [7.922, 1.5844, 4.7532], [6.3376, 0.0, 6.3376], [7.922, 1.5844, 7.922], [6.3376, 0.0, 9.5064], [7.922, 1.5844, 11.0908], [6.3376, 3.1688, 0.0], [7.922, 4.7532, 1.5844], [6.3376, 3.1688, 3.1688], [7.922, 4.7532, 4.7532], [6.3376, 3.1688, 6.3376], [7.922, 4.7532, 7.922], [6.3376, 3.1688, 9.5064], [7.922, 4.7532, 11.0908], [6.3376, 6.3376, 0.0], [7.922, 7.922, 1.5844], [6.3376, 6.3376, 3.1688], [7.922, 7.922, 4.7532], [6.3376, 6.3376, 6.3376], [7.922, 7.922, 7.922], [6.3376, 6.3376, 9.5064], [7.922, 7.922, 11.0908], [6.3376, 9.5064, 0.0], [7.922, 11.0908, 1.5844], [6.3376, 9.5064, 3.1688], [7.922, 11.0908, 4.7532], [6.3376, 9.5064, 6.3376], [7.922, 11.0908, 7.922], [6.3376, 9.5064, 9.5064], [7.922, 11.0908, 11.0908], [9.5064, 0.0, 0.0], [11.0908, 1.5844, 1.5844], [9.5064, 0.0, 3.1688], [11.0908, 1.5844, 4.7532], [9.5064, 0.0, 6.3376], [11.0908, 1.5844, 7.922], [9.5064, 0.0, 9.5064], [11.0908, 1.5844, 11.0908], [9.5064, 3.1688, 0.0], [11.0908, 4.7532, 1.5844], [9.5064, 3.1688, 3.1688], [11.0908, 4.7532, 4.7532], [9.5064, 3.1688, 6.3376], [11.0908, 4.7532, 7.922], [9.5064, 3.1688, 9.5064], [11.0908, 4.7532, 11.0908], [9.5064, 6.3376, 0.0], [11.0908, 7.922, 1.5844], [9.5064, 6.3376, 3.1688], [11.0908, 7.922, 4.7532], [9.5064, 6.3376, 6.3376], [11.0908, 7.922, 7.922], [9.5064, 6.3376, 9.5064], [11.0908, 7.922, 11.0908], [9.5064, 9.5064, 0.0], [11.0908, 11.0908, 1.5844], [9.5064, 9.5064, 3.1688], [11.0908, 11.0908, 4.7532], [9.5064, 9.5064, 6.3376], [11.0908, 11.0908, 7.922], [9.5064, 9.5064, 9.5064], [11.0908, 11.0908, 11.0908]]}, "relaxed_by_dft_angstrom": {"symbols": ["W", "W", "W", "W", "W", "W", "W", "W", "W", "W", "W", "W", "W", "W", "W", "W", "W", "W", "W", "W", "W", "W", "W", "W", "W", "W", "W", "W", "W", "W", "W", "W", "W", "W", "W", "W", "W", "W", "W", "W", "W", "W", "W", "W", "W", "W", "W", "W", "W", "W", "W", "W", "W", "W", "W", "W", "W", "W", "W", "W", "W", "W", "W", "W", "W", "W", "W", "W", "W", "W", "W", "W", "W", "W", "W", "W", "W", "W", "W", "W", "W", "W", "W", "W", "W", "W", "W", "W", "W", "W", "W", "W", "W", "W", "W", "W", "W", "W", "W", "W", "W", "W", "W", "W", "W", "W", "W", "W", "W", "W", "W", "W", "W", "W", "W", "W", "W", "W", "W", "W", "W", "W", "W", "W", "W", "W", "W", "W"], "cell": [[12.6752, 0.0, 0.0], [0.0, 12.6752, 0.0], [0.0, 0.0, 12.6752]], "positions": [[-0.0, -0.0, -0.0], [1.5844, 1.5844, 1.5844], [-0.0, -0.0, 3.1688], [1.5844, 1.5844, 4.7532], [-0.0, -0.0, 6.3376], [1.5844, 1.5844, 7.922], [-0.0, -0.0, 9.5064], [1.5844, 1.5844, 11.0908], [-0.0, 3.1688, -0.0], [1.5844, 4.7532, 1.5844], [-0.0, 3.1688, 3.1688], [1.5844, 4.7532, 4.7532], [-0.0, 3.1688, 6.3376], [1.5844, 4.7532, 7.922], [-0.0, 3.1688, 9.5064], [1.5844, 4.7532, 11.0908], [-0.0, 6.3376, -0.0], [1.5844, 7.922, 1.5844], [-0.0, 6.3376, 3.1688], [1.5844, 7.922, 4.7532], [-0.0, 6.3376, 6.3376], [1.5844, 7.922, 7.922], [-0.0, 6.3376, 9.5064], [1.5844, 7.922, 11.0908], [-0.0, 9.5064, -0.0], [1.5844, 11.0908, 1.5844], [-0.0, 9.5064, 3.1688], [1.5844, 11.0908, 4.7532], [-0.0, 9.5064, 6.3376], [1.5844, 11.0908, 7.922], [-0.0, 9.5064, 9.5064], [1.5844, 11.0908, 11.0908], [3.1688, -0.0, -0.0], [4.7532, 1.5844, 1.5844], [3.1688, -0.0, 3.1688], [4.7532, 1.5844, 4.7532], [3.1688, -0.0, 6.3376], [4.7532, 1.5844, 7.922], [3.1688, -0.0, 9.5064], [4.7532, 1.5844, 11.0908], [3.1688, 3.1688, -0.0], [4.7532, 4.7532, 1.5844], [3.1688, 3.1688, 3.1688], [4.7532, 4.7532, 4.7532], [3.1688, 3.1688, 6.3376], [4.7532, 4.7532, 7.922], [3.1688, 3.1688, 9.5064], [4.7532, 4.7532, 11.0908], [3.1688, 6.3376, -0.0], [4.7532, 7.922, 1.5844], [3.1688, 6.3376, 3.1688], [4.7532, 7.922, 4.7532], [3.1688, 6.3376, 6.3376], [4.7532, 7.922, 7.922], [3.1688, 6.3376, 9.5064], [4.7532, 7.922, 11.0908], [3.1688, 9.5064, -0.0], [4.7532, 11.0908, 1.5844], [3.1688, 9.5064, 3.1688], [4.7532, 11.0908, 4.7532], [3.1688, 9.5064, 6.3376], [4.7532, 11.0908, 7.922], [3.1688, 9.5064, 9.5064], [4.7532, 11.0908, 11.0908], [6.3376, -0.0, -0.0], [7.922, 1.5844, 1.5844], [6.3376, -0.0, 3.1688], [7.922, 1.5844, 4.7532], [6.3376, -0.0, 6.3376], [7.922, 1.5844, 7.922], [6.3376, -0.0, 9.5064], [7.922, 1.5844, 11.0908], [6.3376, 3.1688, -0.0], [7.922, 4.7532, 1.5844], [6.3376, 3.1688, 3.1688], [7.922, 4.7532, 4.7532], [6.3376, 3.1688, 6.3376], [7.922, 4.7532, 7.922], [6.3376, 3.1688, 9.5064], [7.922, 4.7532, 11.0908], [6.3376, 6.3376, -0.0], [7.922, 7.922, 1.5844], [6.3376, 6.3376, 3.1688], [7.922, 7.922, 4.7532], [6.3376, 6.3376, 6.3376], [7.922, 7.922, 7.922], [6.3376, 6.3376, 9.5064], [7.922, 7.922, 11.0908], [6.3376, 9.5064, -0.0], [7.922, 11.0908, 1.5844], [6.3376, 9.5064, 3.1688], [7.922, 11.0908, 4.7532], [6.3376, 9.5064, 6.3376], [7.922, 11.0908, 7.922], [6.3376, 9.5064, 9.5064], [7.922, 11.0908, 11.0908], [9.5064, -0.0, -0.0], [11.0908, 1.5844, 1.5844], [9.5064, -0.0, 3.1688], [11.0908, 1.5844, 4.7532], [9.5064, -0.0, 6.3376], [11.0908, 1.5844, 7.922], [9.5064, -0.0, 9.5064], [11.0908, 1.5844, 11.0908], [9.5064, 3.1688, -0.0], [11.0908, 4.7532, 1.5844], [9.5064, 3.1688, 3.1688], [11.0908, 4.7532, 4.7532], [9.5064, 3.1688, 6.3376], [11.0908, 4.7532, 7.922], [9.5064, 3.1688, 9.5064], [11.0908, 4.7532, 11.0908], [9.5064, 6.3376, -0.0], [11.0908, 7.922, 1.5844], [9.5064, 6.3376, 3.1688], [11.0908, 7.922, 4.7532], [9.5064, 6.3376, 6.3376], [11.0908, 7.922, 7.922], [9.5064, 6.3376, 9.5064], [11.0908, 7.922, 11.0908], [9.5064, 9.5064, -0.0], [11.0908, 11.0908, 1.5844], [9.5064, 9.5064, 3.1688], [11.0908, 11.0908, 4.7532], [9.5064, 9.5064, 6.3376], [11.0908, 11.0908, 7.922], [9.5064, 9.5064, 9.5064], [11.0908, 11.0908, 11.0908]]}}, {"cell": "grain with one Br", "site": "in place of one W, 14 neighbours at 2.74–3.26 Å and the next at 4.44", "energy_from_the_grain_eV": 0.0, "k_mesh": [6, 6, 6], "energy_eV": -1323244.4088947552, "stress_GPa": [[-0.2048, -0.0, -0.0], [-0.0, -0.2048, -0.0], [-0.0, -0.0, -0.2027]], "total_site_moment_bohr_magnetons": 0.0, "start_made_by": "relaxation in the learned potential PET-OMat", "start_angstrom": {"symbols": ["Br", "W", "W", "W", "W", "W", "W", "W", "W", "W", "W", "W", "W", "W", "W", "W", "W", "W", "W", "W", "W", "W", "W", "W", "W", "W", "W", "W", "W", "W", "W", "W", "W", "W", "W", "W", "W", "W", "W", "W", "W", "W", "W", "W", "W", "W", "W", "W", "W", "W", "W", "W", "W", "W", "W", "W", "W", "W", "W", "W", "W", "W", "W", "W", "W", "W", "W", "W", "W", "W", "W", "W", "W", "W", "W", "W", "W", "W", "W", "W", "W", "W", "W", "W", "W", "W", "W", "W", "W", "W", "W", "W", "W", "W", "W", "W", "W", "W", "W", "W", "W", "W", "W", "W", "W", "W", "W", "W", "W", "W", "W", "W", "W", "W", "W", "W", "W", "W", "W", "W", "W", "W", "W", "W", "W", "W", "W", "W"], "cell": [[12.6752, 0.0, 0.0], [0.0, 12.6752, 0.0], [0.0, 0.0, 12.6752]], "positions": [[0.000458, 0.001355, -0.089842], [1.592961, 1.593858, 1.598628], [0.000458, 0.001355, 3.199998], [1.587652, 1.58855, 4.765988], [0.000458, 0.001355, 6.338696], [1.588989, 1.589886, 7.919729], [0.000458, 0.001355, 9.459976], [1.589859, 1.590756, 11.092811], [0.000458, 3.208698, 0.011848], [1.588428, 4.763149, 1.593149], [0.000458, 3.168317, 3.173061], [1.584572, 4.753222, 4.757059], [0.000458, 3.171475, 6.342703], [1.584494, 4.753652, 7.928101], [0.000458, 3.169388, 9.51323], [1.588267, 4.760834, 11.0927], [0.000458, 6.338955, 0.005009], [1.588428, 7.914761, 1.593149], [0.000458, 6.338955, 3.175735], [1.584572, 7.924688, 4.757059], [0.000458, 6.338955, 6.342677], [1.584494, 7.924259, 7.928101], [0.000458, 6.338955, 9.510778], [1.588267, 7.917077, 11.0927], [0.000458, 9.469213, 0.011848], [1.592961, 11.084052, 1.598628], [0.000458, 9.509593, 3.173061], [1.587652, 11.089361, 4.765988], [0.000458, 9.506435, 6.342703], [1.588989, 11.088024, 7.919729], [0.000458, 9.508522, 9.51323], [1.589859, 11.087154, 11.092811], [3.2078, 0.001355, 0.011848], [4.762252, 1.589325, 1.593149], [3.16742, 0.001355, 3.173061], [4.752325, 1.585469, 4.757059], [3.170578, 0.001355, 6.342703], [4.752754, 1.585392, 7.928101], [3.168491, 0.001355, 9.51323], [4.759936, 1.589164, 11.0927], [3.167948, 3.168845, 0.004877], [4.752566, 4.753464, 1.589445], [3.163698, 3.164595, 3.168213], [4.754327, 4.755224, 4.759125], [3.171171, 3.172068, 6.341899], [4.754234, 4.755132, 7.926722], [3.166053, 3.16695, 9.514723], [4.752585, 4.753483, 11.096537], [3.170643, 6.338955, 0.005251], [4.752566, 7.924447, 1.589445], [3.171353, 6.338955, 3.17621], [4.754327, 7.922686, 4.759125], [3.169751, 6.338955, 6.34294], [4.754234, 7.922779, 7.926722], [3.170895, 6.338955, 9.510126], [4.752585, 7.924427, 11.096537], [3.167948, 9.509065, 0.004877], [4.762252, 11.088585, 1.593149], [3.163698, 9.513315, 3.168213], [4.752325, 11.092441, 4.757059], [3.171171, 9.505842, 6.341899], [4.752754, 11.092519, 7.928101], [3.166053, 9.51096, 9.514723], [4.759936, 11.088746, 11.0927], [6.338058, 0.001355, 0.005009], [7.913864, 1.589325, 1.593149], [6.338058, 0.001355, 3.175735], [7.923791, 1.585469, 4.757059], [6.338058, 0.001355, 6.342677], [7.923361, 1.585392, 7.928101], [6.338058, 0.001355, 9.510778], [7.916179, 1.589164, 11.0927], [6.338058, 3.171541, 0.005251], [7.923549, 4.753464, 1.589445], [6.338058, 3.17225, 3.17621], [7.921789, 4.755224, 4.759125], [6.338058, 3.170649, 6.34294], [7.921881, 4.755132, 7.926722], [6.338058, 3.171792, 9.510126], [7.92353, 4.753483, 11.096537], [6.338058, 6.338955, 0.005074], [7.923549, 7.924447, 1.589445], [6.338058, 6.338955, 3.174248], [7.921789, 7.922686, 4.759125], [6.338058, 6.338955, 6.342151], [7.921881, 7.922779, 7.926722], [6.338058, 6.338955, 9.510876], [7.92353, 7.924427, 11.096537], [6.338058, 9.50637, 0.005251], [7.913864, 11.088585, 1.593149], [6.338058, 9.50566, 3.17621], [7.923791, 11.092441, 4.757059], [6.338058, 9.507262, 6.34294], [7.923361, 11.092519, 7.928101], [6.338058, 9.506118, 9.510126], [7.916179, 11.088746, 11.0927], [9.468315, 0.001355, 0.011848], [11.083155, 1.593858, 1.598628], [9.508696, 0.001355, 3.173061], [11.088463, 1.58855, 4.765988], [9.505538, 0.001355, 6.342703], [11.087127, 1.589886, 7.919729], [9.507625, 0.001355, 9.51323], [11.086257, 1.590756, 11.092811], [9.508168, 3.168845, 0.004877], [11.087688, 4.763149, 1.593149], [9.512418, 3.164595, 3.168213], [11.091544, 4.753222, 4.757059], [9.504944, 3.172068, 6.341899], [11.091621, 4.753652, 7.928101], [9.510063, 3.16695, 9.514723], [11.087849, 4.760834, 11.0927], [9.505472, 6.338955, 0.005251], [11.087688, 7.914761, 1.593149], [9.504763, 6.338955, 3.17621], [11.091544, 7.924688, 4.757059], [9.506364, 6.338955, 6.34294], [11.091621, 7.924259, 7.928101], [9.505221, 6.338955, 9.510126], [11.087849, 7.917077, 11.0927], [9.508168, 9.509065, 0.004877], [11.083155, 11.084052, 1.598628], [9.512418, 9.513315, 3.168213], [11.088463, 11.089361, 4.765988], [9.504944, 9.505842, 6.341899], [11.087127, 11.088024, 7.919729], [9.510063, 9.51096, 9.514723], [11.086257, 11.087154, 11.092811]]}, "relaxed_by_dft_angstrom": {"symbols": ["Br", "W", "W", "W", "W", "W", "W", "W", "W", "W", "W", "W", "W", "W", "W", "W", "W", "W", "W", "W", "W", "W", "W", "W", "W", "W", "W", "W", "W", "W", "W", "W", "W", "W", "W", "W", "W", "W", "W", "W", "W", "W", "W", "W", "W", "W", "W", "W", "W", "W", "W", "W", "W", "W", "W", "W", "W", "W", "W", "W", "W", "W", "W", "W", "W", "W", "W", "W", "W", "W", "W", "W", "W", "W", "W", "W", "W", "W", "W", "W", "W", "W", "W", "W", "W", "W", "W", "W", "W", "W", "W", "W", "W", "W", "W", "W", "W", "W", "W", "W", "W", "W", "W", "W", "W", "W", "W", "W", "W", "W", "W", "W", "W", "W", "W", "W", "W", "W", "W", "W", "W", "W", "W", "W", "W", "W", "W", "W"], "cell": [[12.6752, 0.0, 0.0], [0.0, 12.6752, 0.0], [0.0, 0.0, 12.6752]], "positions": [[0.000458, 0.001355, -0.052284], [1.600102, 1.600999, 1.602743], [0.000458, 0.001355, 3.206903], [1.586782, 1.587679, 4.766307], [0.000458, 0.001355, 6.341618], [1.58763, 1.588528, 7.917957], [0.000458, 0.001355, 9.466615], [1.598709, 1.599606, 11.080321], [0.000458, 3.209854, 0.01032], [1.58719, 4.763835, 1.591758], [0.000458, 3.168678, 3.173489], [1.583893, 4.754351, 4.758102], [0.000458, 3.173033, 6.342901], [1.584173, 4.754705, 7.926918], [0.000458, 3.169285, 9.513663], [1.587386, 4.762656, 11.093331], [0.000458, 6.338955, 0.004419], [1.58719, 7.914075, 1.591758], [0.000458, 6.338955, 3.176757], [1.583893, 7.92356, 4.758102], [0.000458, 6.338955, 6.3425], [1.584173, 7.923205, 7.926918], [0.000458, 6.338955, 9.508465], [1.587386, 7.915254, 11.093331], [0.000458, 9.468056, 0.01032], [1.600102, 11.076911, 1.602743], [0.000458, 9.509232, 3.173489], [1.586782, 11.090231, 4.766307], [0.000458, 9.504878, 6.342901], [1.58763, 11.089382, 7.917957], [0.000458, 9.508626, 9.513663], [1.598709, 11.078304, 11.080321], [3.208957, 0.001355, 0.01032], [4.762937, 1.588087, 1.591758], [3.167781, 0.001355, 3.173489], [4.753453, 1.584791, 4.758102], [3.172135, 0.001355, 6.342901], [4.753808, 1.58507, 7.926918], [3.168387, 0.001355, 9.513663], [4.761759, 1.588283, 11.093331], [3.168103, 3.169001, 0.005657], [4.753631, 4.754528, 1.589014], [3.165241, 3.166138, 3.169717], [4.75475, 4.755648, 4.759106], [3.170762, 3.171659, 6.341955], [4.754784, 4.755681, 7.925691], [3.166734, 3.167631, 9.513905], [4.753665, 4.754562, 11.097007], [3.172184, 6.338955, 0.005232], [4.753631, 7.923382, 1.589014], [3.170824, 6.338955, 3.175679], [4.75475, 7.922263, 4.759106], [3.173268, 6.338955, 6.342888], [4.754784, 7.922229, 7.925691], [3.170866, 6.338955, 9.510085], [4.753665, 7.923348, 11.097007], [3.168103, 9.50891, 0.005657], [4.762937, 11.089823, 1.591758], [3.165241, 9.511772, 3.169717], [4.753453, 11.09312, 4.758102], [3.170762, 9.506251, 6.341955], [4.753808, 11.09284, 7.926918], [3.166734, 9.510279, 9.513905], [4.761759, 11.089627, 11.093331], [6.338058, 0.001355, 0.004419], [7.913178, 1.588087, 1.591758], [6.338058, 0.001355, 3.176757], [7.922662, 1.584791, 4.758102], [6.338058, 0.001355, 6.3425], [7.922308, 1.58507, 7.926918], [6.338058, 0.001355, 9.508465], [7.914357, 1.588283, 11.093331], [6.338058, 3.173081, 0.005232], [7.922485, 4.754528, 1.589014], [6.338058, 3.171722, 3.175679], [7.921365, 4.755648, 4.759106], [6.338058, 3.174165, 6.342888], [7.921332, 4.755681, 7.925691], [6.338058, 3.171763, 9.510085], [7.922451, 4.754562, 11.097007], [6.338058, 6.338955, 0.004922], [7.922485, 7.923382, 1.589014], [6.338058, 6.338955, 3.177544], [7.921365, 7.922263, 4.759106], [6.338058, 6.338955, 6.341871], [7.921332, 7.922229, 7.925691], [6.338058, 6.338955, 9.507018], [7.922451, 7.923348, 11.097007], [6.338058, 9.504829, 0.005232], [7.913178, 11.089823, 1.591758], [6.338058, 9.506189, 3.175679], [7.922662, 11.09312, 4.758102], [6.338058, 9.503745, 6.342888], [7.922308, 11.09284, 7.926918], [6.338058, 9.506147, 9.510085], [7.914357, 11.089627, 11.093331], [9.467159, 0.001355, 0.01032], [11.076014, 1.600999, 1.602743], [9.508335, 0.001355, 3.173489], [11.089334, 1.587679, 4.766307], [9.50398, 0.001355, 6.342901], [11.088485, 1.588528, 7.917957], [9.507728, 0.001355, 9.513663], [11.077407, 1.599606, 11.080321], [9.508012, 3.169001, 0.005657], [11.088926, 4.763835, 1.591758], [9.510874, 3.166138, 3.169717], [11.092222, 4.754351, 4.758102], [9.505354, 3.171659, 6.341955], [11.091943, 4.754705, 7.926918], [9.509382, 3.167631, 9.513905], [11.08873, 4.762656, 11.093331], [9.503932, 6.338955, 0.005232], [11.088926, 7.914075, 1.591758], [9.505291, 6.338955, 3.175679], [11.092222, 7.92356, 4.758102], [9.502848, 6.338955, 6.342888], [11.091943, 7.923205, 7.926918], [9.50525, 6.338955, 9.510085], [11.08873, 7.915254, 11.093331], [9.508012, 9.50891, 0.005657], [11.076014, 11.076911, 1.602743], [9.510874, 9.511772, 3.169717], [11.089334, 11.090231, 4.766307], [9.505354, 9.506251, 6.341955], [11.088485, 11.089382, 7.917957], [9.509382, 9.510279, 9.513905], [11.077407, 11.078304, 11.080321]]}}, {"cell": "clean Σ3(111) tilt boundary", "k_mesh": [5, 5, 2], "energy_eV": -998118.0298213629, "stress_GPa": [[3.2011, 0.0045, -0.0], [0.0045, 3.2063, 0.0], [-0.0, 0.0, 0.6049]], "total_site_moment_bohr_magnetons": 0.0, "start_made_by": "relaxation in the learned potential PET-OMat", "start_angstrom": {"symbols": ["W", "W", "W", "W", "W", "W", "W", "W", "W", "W", "W", "W", "W", "W", "W", "W", "W", "W", "W", "W", "W", "W", "W", "W", "W", "W", "W", "W", "W", "W", "W", "W", "W", "W", "W", "W", "W", "W", "W", "W", "W", "W", "W", "W", "W", "W", "W", "W", "W", "W", "W", "W", "W", "W", "W", "W", "W", "W", "W", "W", "W", "W", "W", "W", "W", "W", "W", "W", "W", "W", "W", "W", "W", "W", "W", "W", "W", "W", "W", "W", "W", "W", "W", "W", "W", "W", "W", "W", "W", "W", "W", "W", "W", "W", "W", "W"], "cell": [[8.96272, -0.0, -0.0], [4.48136, 7.761943, -0.0], [-2.24068, 1.293657, 22.683283]], "positions": [[3.373783, 1.951391, 17.48035], [5.614534, 3.245007, 18.725477], [7.855053, 4.538757, 19.48855], [3.374066, 1.951228, 20.377689], [5.614447, 3.245057, 21.345914], [7.854928, 4.538829, 22.229298], [1.132801, 0.657908, 0.478503], [3.373283, 1.95168, 1.361887], [5.613664, 3.245509, 2.330112], [1.132676, 0.65798, 3.219251], [3.373195, 1.95173, 3.982324], [5.613946, 3.245346, 5.227451], [5.614208, 3.245195, 16.236951], [3.373164, 4.539063, 15.473301], [3.37325, 1.951699, 14.583852], [5.613972, 3.245331, 13.614098], [3.37338, 4.538938, 12.741907], [3.373524, 1.95154, 11.819066], [5.614205, 3.245197, 10.888735], [1.132989, 0.657799, 9.965894], [3.373757, 1.951406, 9.093703], [5.614479, 3.245039, 8.123949], [1.133206, 0.657674, 7.2345], [3.373521, 1.951542, 6.47085], [5.614463, 5.832362, 17.48035], [7.855214, 7.125979, 18.725477], [10.095733, 8.419729, 19.48855], [5.614745, 5.832199, 20.377689], [7.855127, 7.126029, 21.345914], [10.095608, 8.419801, 22.229298], [3.373481, 4.538879, 0.478503], [5.613963, 5.832651, 1.361887], [7.854344, 7.126481, 2.330112], [3.373356, 4.538952, 3.219251], [5.613875, 5.832702, 3.982324], [7.854626, 7.126318, 5.227451], [7.854888, 7.126167, 16.236951], [5.613844, 8.420034, 15.473301], [5.61393, 5.83267, 14.583852], [7.854652, 7.126303, 13.614098], [5.61406, 8.419909, 12.741907], [5.614204, 5.832512, 11.819066], [7.854885, 7.126169, 10.888735], [3.373669, 4.538771, 9.965894], [5.614437, 5.832377, 9.093703], [7.855159, 7.12601, 8.123949], [3.373886, 4.538646, 7.2345], [5.614201, 5.832514, 6.47085], [-1.107577, 1.951391, 17.48035], [1.133174, 3.245007, 18.725477], [3.373693, 4.538757, 19.48855], [-1.107294, 1.951228, 20.377689], [1.133087, 3.245057, 21.345914], [3.373568, 4.538829, 22.229298], [5.614161, 0.657908, 0.478503], [7.854642, 1.95168, 1.361887], [10.095024, 3.245509, 2.330112], [5.614036, 0.65798, 3.219251], [7.854555, 1.95173, 3.982324], [10.095306, 3.245346, 5.227451], [1.132848, 3.245195, 16.236951], [7.854524, 4.539063, 15.473301], [7.85461, 1.951699, 14.583852], [1.132612, 3.245331, 13.614098], [7.85474, 4.538938, 12.741907], [7.854884, 1.95154, 11.819066], [1.132845, 3.245197, 10.888735], [5.614349, 0.657799, 9.965894], [7.855117, 1.951406, 9.093703], [1.133119, 3.245039, 8.123949], [5.614566, 0.657674, 7.2345], [7.854881, 1.951542, 6.47085], [1.133103, 5.832362, 17.48035], [3.373854, 7.125979, 18.725477], [5.614373, 8.419729, 19.48855], [1.133386, 5.832199, 20.377689], [3.373767, 7.126029, 21.345914], [5.614248, 8.419801, 22.229298], [7.854841, 4.538879, 0.478503], [10.095322, 5.832651, 1.361887], [12.335704, 7.126481, 2.330112], [7.854716, 4.538952, 3.219251], [10.095235, 5.832702, 3.982324], [12.335986, 7.126318, 5.227451], [3.373528, 7.126167, 16.236951], [10.095204, 8.420034, 15.473301], [10.09529, 5.83267, 14.583852], [3.373292, 7.126303, 13.614098], [10.09542, 8.419909, 12.741907], [10.095564, 5.832512, 11.819066], [3.373525, 7.126169, 10.888735], [7.855029, 4.538771, 9.965894], [10.095797, 5.832377, 9.093703], [3.373799, 7.12601, 8.123949], [7.855245, 4.538646, 7.2345], [10.095561, 5.832514, 6.47085]]}, "relaxed_by_dft_angstrom": {"symbols": ["W", "W", "W", "W", "W", "W", "W", "W", "W", "W", "W", "W", "W", "W", "W", "W", "W", "W", "W", "W", "W", "W", "W", "W", "W", "W", "W", "W", "W", "W", "W", "W", "W", "W", "W", "W", "W", "W", "W", "W", "W", "W", "W", "W", "W", "W", "W", "W", "W", "W", "W", "W", "W", "W", "W", "W", "W", "W", "W", "W", "W", "W", "W", "W", "W", "W", "W", "W", "W", "W", "W", "W", "W", "W", "W", "W", "W", "W", "W", "W", "W", "W", "W", "W", "W", "W", "W", "W", "W", "W", "W", "W", "W", "W", "W", "W"], "cell": [[8.96272, 0.0, 0.0], [4.48136, 7.761943, 0.0], [-2.24068, 1.293657, 22.683283]], "positions": [[3.37345, 1.951583, 17.48807], [5.614173, 3.245215, 18.728719], [7.8549, 4.538845, 19.471028], [3.373553, 1.951524, 20.388191], [5.614162, 3.245222, 21.335154], [7.854886, 4.538853, 22.244527], [1.132843, 0.657884, 0.463274], [3.373567, 1.951516, 1.372647], [5.614177, 3.245213, 2.31961], [1.132829, 0.657892, 3.236773], [3.373556, 1.951522, 3.979082], [5.61428, 3.245154, 5.219731], [5.614155, 3.245226, 16.237531], [3.373458, 4.538893, 15.479676], [3.373469, 1.951572, 14.577424], [5.614112, 3.245251, 13.626086], [3.373487, 4.538876, 12.730171], [3.373558, 1.951521, 11.828872], [5.614171, 3.245217, 10.878929], [1.132883, 0.657861, 9.97763], [3.373617, 1.951486, 9.081715], [5.614261, 3.245165, 8.130377], [1.132911, 0.657844, 7.228125], [3.373575, 1.951511, 6.47027], [5.61413, 5.832555, 17.48807], [7.854853, 7.126187, 18.728719], [10.09558, 8.419817, 19.471028], [5.614233, 5.832495, 20.388191], [7.854842, 7.126193, 21.335154], [10.095566, 8.419825, 22.244527], [3.373523, 4.538855, 0.463274], [5.614247, 5.832487, 1.372647], [7.854857, 7.126185, 2.31961], [3.373509, 4.538863, 3.236773], [5.614236, 5.832494, 3.979082], [7.85496, 7.126125, 5.219731], [7.854835, 7.126198, 16.237531], [5.614138, 8.419864, 15.479676], [5.614149, 5.832544, 14.577424], [7.854792, 7.126222, 13.626086], [5.614167, 8.419848, 12.730171], [5.614238, 5.832492, 11.828872], [7.854851, 7.126188, 10.878929], [3.373563, 4.538832, 9.97763], [5.614297, 5.832458, 9.081715], [7.854941, 7.126136, 8.130377], [3.373591, 4.538816, 7.228125], [5.614255, 5.832483, 6.47027], [-1.10791, 1.951583, 17.48807], [1.132813, 3.245215, 18.728719], [3.37354, 4.538845, 19.471028], [-1.107807, 1.951524, 20.388191], [1.132802, 3.245222, 21.335154], [3.373526, 4.538853, 22.244527], [5.614203, 0.657884, 0.463274], [7.854927, 1.951516, 1.372647], [10.095537, 3.245213, 2.31961], [5.614189, 0.657892, 3.236773], [7.854916, 1.951522, 3.979082], [10.09564, 3.245154, 5.219731], [1.132795, 3.245226, 16.237531], [7.854818, 4.538893, 15.479676], [7.854829, 1.951572, 14.577424], [1.132752, 3.245251, 13.626086], [7.854847, 4.538876, 12.730171], [7.854918, 1.951521, 11.828872], [1.132811, 3.245217, 10.878929], [5.614243, 0.657861, 9.97763], [7.854977, 1.951486, 9.081715], [1.132901, 3.245165, 8.130377], [5.614271, 0.657844, 7.228125], [7.854935, 1.951511, 6.47027], [1.13277, 5.832555, 17.48807], [3.373493, 7.126187, 18.728719], [5.61422, 8.419817, 19.471028], [1.132873, 5.832495, 20.388191], [3.373482, 7.126193, 21.335154], [5.614206, 8.419825, 22.244527], [7.854883, 4.538855, 0.463274], [10.095607, 5.832487, 1.372647], [12.336217, 7.126185, 2.31961], [7.854869, 4.538863, 3.236773], [10.095596, 5.832494, 3.979082], [12.33632, 7.126125, 5.219731], [3.373475, 7.126198, 16.237531], [10.095498, 8.419864, 15.479676], [10.095509, 5.832544, 14.577424], [3.373432, 7.126222, 13.626086], [10.095527, 8.419848, 12.730171], [10.095598, 5.832492, 11.828872], [3.373491, 7.126188, 10.878929], [7.854923, 4.538832, 9.97763], [10.095657, 5.832458, 9.081715], [3.373581, 7.126136, 8.130377], [7.854951, 4.538816, 7.228125], [10.095615, 5.832483, 6.47027]]}}, {"cell": "Σ3(111) tilt boundary with one Br", "site": "in place of one W, 0.7 Å from site 2, 3 neighbours at 2.58 Å and the next at 2.98", "energy_from_the_grain_eV": -1.836, "k_mesh": [5, 5, 2], "energy_eV": -990510.3077314588, "stress_GPa": [[2.8585, 0.0018, 0.0009], [0.0018, 2.8606, -0.0005], [0.0009, -0.0005, 0.0472]], "total_site_moment_bohr_magnetons": 0.0, "start_made_by": "relaxation in the learned potential PET-OMat", "start_angstrom": {"symbols": ["W", "W", "W", "W", "W", "W", "W", "W", "W", "W", "W", "W", "W", "W", "W", "W", "W", "W", "W", "W", "W", "W", "W", "W", "W", "W", "W", "W", "W", "W", "W", "W", "W", "W", "W", "W", "W", "W", "W", "W", "W", "W", "W", "W", "W", "W", "W", "W", "W", "W", "W", "W", "W", "W", "W", "W", "W", "W", "W", "W", "W", "W", "W", "W", "W", "W", "W", "W", "W", "W", "Br", "W", "W", "W", "W", "W", "W", "W", "W", "W", "W", "W", "W", "W", "W", "W", "W", "W", "W", "W", "W", "W", "W", "W", "W", "W"], "cell": [[8.96272, 0.0, 0.0], [4.48136, 7.761943, 0.0], [-2.24068, 1.293657, 22.683283]], "positions": [[3.37467, 1.95532, 17.498551], [5.614823, 3.249588, 18.73977], [7.855007, 4.543225, 19.479573], [3.374051, 1.955678, 20.395737], [5.614041, 3.249377, 21.343249], [7.855287, 4.543062, 22.252092], [1.133298, 0.664053, 0.466971], [3.372258, 1.956713, 1.380235], [5.614545, 3.246361, 2.320994], [1.133232, 0.666883, 3.231507], [3.363782, 1.961606, 4.000075], [5.615837, 3.344103, 5.195914], [5.615103, 3.249558, 16.250323], [3.374997, 4.542936, 15.494189], [3.377559, 1.953652, 14.594581], [5.615544, 3.248463, 13.638761], [3.373177, 4.541291, 12.74693], [3.370932, 1.957479, 11.855841], [5.615712, 3.251883, 10.894143], [1.134003, 0.666565, 10.004034], [3.379829, 1.952341, 9.123444], [5.615883, 3.273269, 8.159924], [1.134452, 0.669406, 7.24148], [3.396167, 1.942909, 6.517845], [5.615565, 5.836168, 17.497665], [7.855237, 7.130099, 18.73977], [10.095807, 8.424127, 19.478988], [5.614813, 5.836602, 20.396284], [7.85503, 7.130883, 21.343249], [10.095498, 8.424306, 22.250495], [3.372255, 4.542039, 0.466971], [5.614411, 5.836834, 1.372796], [7.857893, 7.131955, 2.320994], [3.36977, 4.540681, 3.231507], [5.614509, 5.836778, 3.980683], [7.773892, 7.081964, 5.195914], [7.855404, 7.129873, 16.250323], [5.615252, 8.423173, 15.494189], [5.615666, 5.83611, 14.590162], [7.856573, 7.130038, 13.638761], [5.615768, 8.425572, 12.74693], [5.615738, 5.836067, 11.83909], [7.853695, 7.128183, 10.894143], [3.370432, 4.540173, 10.004034], [5.615756, 5.836058, 9.086869], [7.83526, 7.117343, 8.159924], [3.368195, 4.538362, 7.24148], [5.614107, 5.83701, 6.475966], [-1.10647, 1.955451, 17.498166], [1.133101, 3.24949, 18.73988], [3.373764, 4.543267, 19.478957], [-1.107463, 1.955882, 20.396366], [1.133307, 3.249372, 21.343187], [3.373925, 4.54262, 22.250376], [5.614505, 0.662151, 0.467945], [7.856667, 1.956563, 1.380274], [10.096108, 3.249324, 2.33447], [5.614451, 0.662183, 3.217814], [7.867309, 1.962183, 3.9993], [10.097307, 3.248633, 5.232086], [1.133795, 3.24909, 16.2506], [7.85543, 4.542981, 15.494355], [7.853731, 1.95377, 14.59439], [1.134212, 3.24885, 13.643189], [7.858312, 4.541318, 12.746964], [7.860611, 1.957344, 11.855741], [1.134297, 3.2488, 10.882146], [5.615263, 0.661713, 10.018946], [7.850545, 1.95248, 9.123191], [1.134467, 3.248703, 8.120409], [5.619012, 0.659547, 6.531977], [7.838096, 1.94488, 6.516766], [1.133987, 5.836036, 17.498166], [3.374056, 7.130303, 18.738422], [5.614349, 8.424074, 19.478957], [1.133118, 5.836681, 20.396366], [3.37365, 7.130538, 21.340185], [5.614989, 8.424258, 22.250376], [7.856988, 4.542081, 0.466883], [10.095953, 5.83512, 1.380274], [12.333961, 7.131929, 2.321238], [7.858966, 4.540939, 3.230714], [10.096406, 5.823094, 3.9993], [12.417488, 7.083705, 5.197261], [3.374847, 7.129847, 16.2495], [10.096509, 8.423722, 15.497897], [10.096902, 5.839059, 14.59439], [3.374474, 7.130062, 13.638266], [10.097086, 8.42339, 12.730329], [10.097249, 5.831312, 11.855741], [3.377561, 7.12828, 10.893592], [7.86061, 4.539991, 10.004588], [10.096426, 5.842462, 9.123191], [3.394369, 7.118576, 8.158743], [7.862576, 4.538855, 7.241205], [10.096785, 5.857043, 6.516766]]}, "relaxed_by_dft_angstrom": {"symbols": ["W", "W", "W", "W", "W", "W", "W", "W", "W", "W", "W", "W", "W", "W", "W", "W", "W", "W", "W", "W", "W", "W", "W", "W", "W", "W", "W", "W", "W", "W", "W", "W", "W", "W", "W", "W", "W", "W", "W", "W", "W", "W", "W", "W", "W", "W", "W", "W", "W", "W", "W", "W", "W", "W", "W", "W", "W", "W", "W", "W", "W", "W", "W", "W", "W", "W", "W", "W", "W", "W", "Br", "W", "W", "W", "W", "W", "W", "W", "W", "W", "W", "W", "W", "W", "W", "W", "W", "W", "W", "W", "W", "W", "W", "W", "W", "W"], "cell": [[8.96272, 0.0, 0.0], [4.48136, 7.761943, 0.0], [-2.24068, 1.293657, 22.683283]], "positions": [[3.373017, 1.956275, 17.495717], [5.615936, 3.247716, 18.738633], [7.855219, 4.543103, 19.476702], [3.374069, 1.955667, 20.389896], [5.614628, 3.248906, 21.34407], [7.855452, 4.542968, 22.244841], [1.134218, 0.665863, 0.466046], [3.371864, 1.95694, 1.372145], [5.615246, 3.24521, 2.322427], [1.133745, 0.661294, 3.214144], [3.369095, 1.958539, 3.992056], [5.61522, 3.328664, 5.217273], [5.61516, 3.253841, 16.252907], [3.374756, 4.542701, 15.496373], [3.379881, 1.952312, 14.599294], [5.615123, 3.249757, 13.641346], [3.37083, 4.540522, 12.753963], [3.371417, 1.957198, 11.853727], [5.615151, 3.253635, 10.903967], [1.133771, 0.675742, 10.005675], [3.386347, 1.948579, 9.119994], [5.615063, 3.299084, 8.168622], [1.133808, 0.665054, 7.256543], [3.384851, 1.949442, 6.508692], [5.615826, 5.836017, 17.490282], [7.857415, 7.130072, 18.738633], [10.096222, 8.423888, 19.477215], [5.615385, 5.836271, 20.386827], [7.85573, 7.13061, 21.34407], [10.096262, 8.423865, 22.242973], [3.371148, 4.540337, 0.466046], [5.614874, 5.836566, 1.359164], [7.85924, 7.131923, 2.322427], [3.374868, 4.543031, 3.214144], [5.614941, 5.836528, 3.968489], [7.786954, 7.090218, 5.217273], [7.851724, 7.127682, 16.252907], [5.615336, 8.423499, 15.496373], [5.615102, 5.836435, 14.590363], [7.855241, 7.129756, 13.641346], [5.61526, 8.427988, 12.753963], [5.615351, 5.836291, 11.84146], [7.851897, 7.127793, 10.903967], [3.362367, 4.535785, 10.005675], [5.615145, 5.83641, 9.099415], [7.812493, 7.105145, 8.168622], [3.371642, 4.541097, 7.256543], [5.6153, 5.836321, 6.455301], [-1.105339, 1.956771, 17.493698], [1.132816, 3.249655, 18.733933], [3.37493, 4.542785, 19.474751], [-1.10655, 1.955974, 20.389325], [1.134217, 3.248846, 21.340764], [3.374683, 4.542762, 22.242548], [5.614644, 0.662071, 0.470818], [7.858349, 1.956771, 1.372585], [10.096403, 3.249155, 2.344234], [5.614898, 0.661924, 3.195549], [7.861191, 1.958509, 3.992628], [10.096201, 3.249272, 5.258966], [1.134108, 3.248909, 16.245787], [7.855762, 4.54279, 15.496538], [7.850594, 1.952124, 14.598666], [1.133946, 3.249003, 13.64062], [7.859655, 4.540542, 12.753752], [7.859078, 1.957301, 11.853844], [1.133859, 3.249053, 10.885654], [5.615287, 0.6617, 10.014256], [7.844072, 1.948552, 9.120257], [1.133771, 3.249104, 8.119499], [5.614831, 0.661963, 6.549855], [7.845073, 1.949337, 6.509211], [1.133409, 5.834397, 17.493698], [3.372761, 7.131051, 18.738539], [5.61535, 8.423306, 19.474751], [1.133494, 5.835844, 20.389325], [3.374385, 7.130114, 21.34232], [5.615246, 8.423532, 22.242548], [7.858967, 4.540939, 0.466303], [10.096614, 5.833558, 1.372585], [12.333689, 7.132086, 2.321908], [7.855293, 4.54306, 3.213512], [10.096529, 5.830228, 3.992628], [12.405943, 7.09037, 5.216801], [3.378872, 7.127523, 16.25301], [10.096556, 8.423695, 15.508336], [10.09676, 5.842598, 14.598666], [3.375229, 7.129626, 13.641026], [10.096583, 8.42368, 12.733161], [10.096518, 5.832662, 11.853844], [3.378523, 7.127725, 10.903936], [7.868045, 4.535698, 10.005546], [10.096592, 5.850032, 9.120257], [3.417895, 7.104993, 8.16836], [7.858568, 4.541169, 7.256656], [10.096413, 5.848773, 6.509211]]}}, {"cell": "Σ3(111) tilt boundary with one Br", "site": "in place of one W, 0.0 Å from site 3, 14 neighbours at 2.90–3.34 Å and the next at 4.47", "energy_from_the_grain_eV": -1.819, "k_mesh": [5, 5, 2], "energy_eV": -990510.2778991344, "stress_GPa": [[2.413, 0.0014, 0.0014], [0.0014, 2.4146, -0.0008], [0.0014, -0.0008, -0.6017]], "total_site_moment_bohr_magnetons": 0.0, "start_made_by": "relaxation in the learned potential PET-OMat", "start_angstrom": {"symbols": ["W", "W", "W", "W", "W", "W", "W", "W", "W", "W", "W", "W", "W", "W", "W", "W", "W", "W", "W", "W", "W", "W", "W", "W", "W", "W", "W", "W", "W", "W", "W", "W", "W", "W", "W", "W", "W", "W", "W", "W", "W", "W", "W", "W", "W", "W", "W", "W", "W", "W", "W", "W", "W", "W", "W", "W", "W", "W", "W", "Br", "W", "W", "W", "W", "W", "W", "W", "W", "W", "W", "W", "W", "W", "W", "W", "W", "W", "W", "W", "W", "W", "W", "W", "W", "W", "W", "W", "W", "W", "W", "W", "W", "W", "W", "W", "W"], "cell": [[8.96272, 0.0, 0.0], [4.48136, 7.761943, 0.0], [-2.24068, 1.293657, 22.683283]], "positions": [[3.374899, 1.955187, 17.491005], [5.616563, 3.247849, 18.729867], [7.857517, 4.541775, 19.464953], [3.37656, 1.95423, 20.383634], [5.617098, 3.248134, 21.330573], [7.857983, 4.541506, 22.243294], [1.136067, 0.661397, 0.446417], [3.386348, 1.948578, 1.359584], [5.617651, 3.251903, 2.298886], [1.135976, 0.629232, 3.196818], [3.401212, 1.939996, 3.951865], [5.616673, 3.287668, 5.224331], [5.6132, 3.250185, 16.243728], [3.372632, 4.54385, 15.490171], [3.373223, 1.956155, 14.590308], [5.613376, 3.249982, 13.638645], [3.37101, 4.542648, 12.747139], [3.372998, 1.956286, 11.844337], [5.613309, 3.252611, 10.899527], [1.131974, 0.663222, 10.003844], [3.382076, 1.951043, 9.104083], [5.612571, 3.254297, 8.161382], [1.130375, 0.634708, 7.27685], [3.394302, 1.943986, 6.507451], [5.615579, 5.83616, 17.491771], [7.857613, 7.129462, 18.729867], [10.098162, 8.422767, 19.466215], [5.619065, 5.834147, 20.380812], [7.857635, 7.128856, 21.330573], [10.100865, 8.421207, 22.232551], [3.375939, 4.540968, 0.446417], [5.617313, 5.835159, 1.36342], [7.854646, 7.126494, 2.298886], [3.403749, 4.557129, 3.196818], [5.617569, 5.835011, 3.983762], [7.823184, 7.109457, 5.224331], [7.853909, 7.131207, 16.243728], [5.613279, 8.424764, 15.490171], [5.613475, 5.837375, 14.590728], [7.854173, 7.131157, 13.638645], [5.613509, 8.42677, 12.747139], [5.613587, 5.837309, 11.846695], [7.851863, 7.129899, 10.899527], [3.372312, 4.5436, 10.003844], [5.613364, 5.837438, 9.100613], [7.850034, 7.129696, 8.161382], [3.396205, 4.559241, 7.27685], [5.612935, 5.837686, 6.478245], [-1.106372, 1.955143, 17.491448], [1.13597, 3.247833, 18.72916], [3.376061, 4.541769, 19.466137], [-1.104803, 1.956273, 20.380685], [1.135469, 3.248124, 21.330225], [3.376607, 4.544101, 22.232501], [5.617235, 0.660575, 0.457004], [7.847831, 1.948475, 1.359559], [10.099014, 3.247646, 2.30191], [5.617013, 0.660703, 3.258941], [7.83568, 1.940213, 3.951304], [10.103775, 3.244899, 5.19809], [1.131858, 3.250209, 16.242551], [7.853768, 4.543941, 15.490216], [7.853729, 1.95624, 14.590358], [1.131965, 3.250147, 13.638568], [7.856021, 4.54264, 12.747158], [7.854002, 1.956289, 11.844328], [1.131939, 3.250162, 10.887954], [5.613173, 0.66292, 9.992786], [7.843811, 1.950802, 9.104331], [1.131264, 3.250552, 8.162937], [5.612091, 0.663543, 7.214547], [7.829659, 1.943153, 6.507133], [1.134302, 5.836105, 17.491448], [3.376296, 7.12901, 18.72862], [5.616794, 8.422833, 19.466137], [1.134109, 5.834181, 20.380685], [3.376279, 7.129019, 21.328667], [5.615047, 8.421195, 22.232501], [7.858628, 4.541135, 0.446693], [10.098539, 5.846816, 1.359559], [12.343388, 7.126486, 2.298476], [7.830844, 4.557175, 3.197827], [10.099618, 5.861469, 3.951304], [12.372029, 7.10995, 5.224595], [3.372512, 7.131195, 16.243021], [10.094501, 8.424881, 15.490154], [10.094762, 5.837825, 14.590358], [3.372495, 7.131205, 13.638483], [10.094808, 8.424704, 12.744609], [10.094858, 5.837564, 11.844328], [3.374913, 7.129809, 10.899684], [7.854049, 4.543778, 10.003917], [10.094513, 5.849132, 9.104331], [3.37587, 7.129256, 8.162297], [7.828762, 4.558377, 7.276901], [10.094061, 5.865213, 6.507133]]}, "relaxed_by_dft_angstrom": {"symbols": ["W", "W", "W", "W", "W", "W", "W", "W", "W", "W", "W", "W", "W", "W", "W", "W", "W", "W", "W", "W", "W", "W", "W", "W", "W", "W", "W", "W", "W", "W", "W", "W", "W", "W", "W", "W", "W", "W", "W", "W", "W", "W", "W", "W", "W", "W", "W", "W", "W", "W", "W", "W", "W", "W", "W", "W", "W", "W", "W", "Br", "W", "W", "W", "W", "W", "W", "W", "W", "W", "W", "W", "W", "W", "W", "W", "W", "W", "W", "W", "W", "W", "W", "W", "W", "W", "W", "W", "W", "W", "W", "W", "W", "W", "W", "W", "W"], "cell": [[8.96272, 0.0, 0.0], [4.48136, 7.761943, 0.0], [-2.24068, 1.293657, 22.683283]], "positions": [[3.374511, 1.955412, 17.500127], [5.611786, 3.244659, 18.725738], [7.857106, 4.542013, 19.453919], [3.37589, 1.954616, 20.382645], [5.615578, 3.247573, 21.327259], [7.857362, 4.541865, 22.23499], [1.135415, 0.66304, 0.450957], [3.385504, 1.949065, 1.349472], [5.616821, 3.251494, 2.290598], [1.135204, 0.63243, 3.179705], [3.411801, 1.933882, 3.946821], [5.615779, 3.308669, 5.223075], [5.617258, 3.253237, 16.243173], [3.373067, 4.543341, 15.495321], [3.374112, 1.955642, 14.598562], [5.613638, 3.251039, 13.639868], [3.370333, 4.54145, 12.753745], [3.374148, 1.955621, 11.847895], [5.613672, 3.251356, 10.907174], [1.13235, 0.664345, 10.000253], [3.383064, 1.950474, 9.114675], [5.613496, 3.252657, 8.167971], [1.132008, 0.63684, 7.28794], [3.40824, 1.935938, 6.513526], [5.613659, 5.837268, 17.487766], [7.857987, 7.135195, 18.725738], [10.098642, 8.42249, 19.466024], [5.621019, 5.833018, 20.371274], [7.857361, 7.130453, 21.327259], [10.100673, 8.421318, 22.223029], [3.374191, 4.540712, 0.450957], [5.616672, 5.835528, 1.359072], [7.854586, 7.127417, 2.290598], [3.400594, 4.5562, 3.179705], [5.616316, 5.835734, 3.979962], [7.80455, 7.099731, 5.223075], [7.853295, 7.126166, 16.243173], [5.613937, 8.424641, 15.495321], [5.61277, 5.837781, 14.589941], [7.853389, 7.1304, 13.639868], [5.614208, 8.427954, 12.753745], [5.613462, 5.837382, 11.839258], [7.853131, 7.130213, 10.907174], [3.371528, 4.542713, 10.000253], [5.613409, 5.837412, 9.106556], [7.851917, 7.129715, 8.167971], [3.395177, 4.556763, 7.28794], [5.613971, 5.837088, 6.481759], [-1.106725, 1.953684, 17.49196], [1.140132, 3.245431, 18.724131], [3.37603, 4.542968, 19.464814], [-1.105112, 1.959474, 20.372209], [1.136345, 3.247618, 21.326691], [3.376206, 4.544889, 22.222839], [5.616694, 0.660887, 0.454985], [7.847968, 1.949187, 1.349619], [10.097927, 3.248274, 2.316178], [5.61698, 0.660722, 3.260743], [7.822147, 1.934374, 3.946714], [10.104552, 3.24445, 5.212619], [1.128896, 3.251918, 16.241136], [7.854487, 4.543525, 15.491694], [7.85307, 1.954612, 14.594592], [1.132408, 3.249891, 13.639888], [7.856959, 4.542098, 12.752363], [7.853063, 1.955523, 11.847107], [1.132208, 3.250006, 10.897193], [5.613656, 0.662641, 9.996386], [7.844388, 1.950284, 9.114193], [1.132068, 3.250087, 8.149326], [5.614172, 0.662343, 7.210966], [7.818981, 1.935775, 6.512655], [1.135389, 5.83714, 17.49196], [3.375341, 7.129561, 18.727565], [5.615741, 8.422261, 19.464814], [1.131181, 5.832848, 20.372209], [3.375905, 7.129235, 21.334712], [5.614165, 8.421148, 22.222839], [7.859122, 4.540849, 0.451076], [10.09799, 5.84634, 1.349619], [12.341833, 7.127384, 2.290467], [7.83268, 4.556116, 3.179946], [10.097908, 5.876108, 3.946714], [12.388811, 7.100261, 5.223556], [3.37407, 7.130295, 16.245653], [10.094844, 8.424683, 15.495641], [10.095843, 5.839209, 14.594592], [3.373907, 7.130389, 13.640736], [10.09433, 8.42498, 12.749891], [10.09505, 5.83876, 11.847107], [3.374068, 7.130297, 10.907843], [7.855771, 4.542784, 9.999608], [10.09525, 5.848892, 9.114193], [3.375485, 7.129478, 8.168451], [7.832408, 4.556273, 7.287563], [10.095112, 5.878149, 6.512655]]}}, {"cell": "Σ3(111) tilt boundary with one Br", "site": "in place of one W, 0.5 Å from site 1, with like sites only 2.49 Å apart, 11 neighbours at 2.43–3.32 Å and the next at 3.96", "energy_from_the_grain_eV": -1.498, "k_mesh": [5, 5, 2], "energy_eV": -990509.9715340198, "stress_GPa": [[2.6103, -0.009, 0.0158], [-0.009, 2.5148, 0.3519], [0.0158, 0.3519, 0.9887]], "total_site_moment_bohr_magnetons": 0.0, "start_made_by": "relaxation in the learned potential PET-OMat", "start_angstrom": {"symbols": ["W", "W", "W", "W", "W", "W", "W", "W", "W", "W", "W", "W", "W", "W", "W", "W", "W", "W", "W", "W", "W", "W", "W", "W", "W", "W", "W", "W", "W", "W", "W", "W", "W", "W", "W", "W", "W", "W", "W", "W", "W", "W", "W", "W", "W", "W", "W", "Br", "W", "W", "W", "W", "W", "W", "W", "W", "W", "W", "W", "W", "W", "W", "W", "W", "W", "W", "W", "W", "W", "W", "W", "W", "W", "W", "W", "W", "W", "W", "W", "W", "W", "W", "W", "W", "W", "W", "W", "W", "W", "W", "W", "W", "W", "W", "W", "W"], "cell": [[8.96272, 0.0, 0.0], [4.48136, 7.761943, 0.0], [-2.24068, 1.293657, 22.683283]], "positions": [[3.375582, 1.963877, 17.492653], [5.62219, 3.310753, 18.735332], [7.862508, 4.607655, 19.478072], [3.381375, 2.023774, 20.394864], [5.622644, 3.320325, 21.341725], [7.862752, 4.615152, 22.253264], [1.140854, 0.735485, 0.470945], [3.379953, 2.031571, 1.379214], [5.622786, 3.341054, 2.330576], [1.140936, 0.732485, 3.268372], [3.384615, 2.023025, 3.984248], [5.6185, 3.149262, 5.161711], [5.61029, 3.207754, 16.244149], [3.369338, 4.498535, 15.48366], [3.368662, 1.905516, 14.582894], [5.609467, 3.201019, 13.631337], [3.37016, 4.489683, 12.731677], [3.369851, 1.898474, 11.833707], [5.609285, 3.190943, 10.892616], [1.127774, 0.596145, 9.968747], [3.364505, 1.891863, 9.09649], [5.60909, 3.124827, 8.189608], [1.127787, 0.610884, 7.206598], [3.362675, 1.907304, 6.483015], [5.61626, 5.845021, 17.493667], [7.862578, 7.190863, 18.734581], [10.103281, 8.488011, 19.477554], [5.621557, 5.905082, 20.398649], [7.862654, 7.199135, 21.342089], [10.105685, 8.494349, 22.253023], [3.385072, 4.617616, 0.475602], [5.622631, 5.916936, 1.402998], [7.858314, 7.204515, 2.316955], [3.396867, 4.631136, 3.265566], [5.628743, 5.976101, 4.076819], [7.947663, 7.199257, 5.168455], [7.850833, 7.088284, 16.243405], [5.610016, 8.378645, 15.483728], [5.609662, 5.787151, 14.581554], [7.846862, 7.077039, 13.628131], [5.609383, 8.368074, 12.729086], [5.6093, 5.779302, 11.809164], [7.849156, 7.071462, 10.88628], [3.366426, 4.487241, 9.973762], [5.608332, 5.79323, 9.042637], [7.860313, 7.094057, 8.132541], [3.342093, 4.484491, 7.245241], [5.59365, 5.38966, 6.444733], [-1.105493, 1.963694, 17.493179], [1.140124, 3.310829, 18.734615], [3.380998, 4.6077, 19.478409], [-1.099842, 2.023083, 20.397544], [1.139888, 3.320331, 21.341615], [3.381374, 4.618161, 22.255028], [5.622654, 0.736636, 0.462359], [7.864525, 2.031651, 1.379569], [10.103602, 3.326954, 2.332807], [5.622018, 0.72971, 3.219274], [7.85862, 2.021309, 3.984993], [10.097208, 3.258852, 5.198025], [1.128928, 3.207556, 16.243229], [7.85073, 4.498398, 15.4834], [7.850703, 1.905458, 14.58287], [1.128073, 3.196887, 13.628964], [7.848702, 4.489601, 12.731326], [7.848611, 1.898472, 11.833483], [1.12765, 3.190414, 10.878335], [5.608557, 0.593151, 9.978436], [7.853534, 1.892148, 9.096365], [1.124893, 3.166649, 8.133926], [5.609671, 0.60593, 7.22776], [7.856346, 1.907218, 6.483222], [1.135299, 5.844803, 17.493318], [3.381084, 7.191167, 18.736671], [5.62158, 8.488064, 19.477397], [1.141299, 5.905018, 20.398687], [3.381202, 7.199976, 21.346738], [5.620206, 8.494472, 22.25287], [7.859468, 4.617563, 0.475285], [10.103602, 5.906388, 1.377812], [12.351047, 7.203766, 2.317953], [7.8483, 4.631068, 3.266634], [10.104678, 5.907304, 3.986225], [12.253722, 7.19532, 5.168599], [3.369847, 7.088333, 16.244399], [10.091508, 8.378704, 15.485064], [10.091076, 5.78671, 14.581905], [3.372226, 7.076988, 13.62871], [10.090923, 8.369536, 12.736571], [10.090548, 5.780605, 11.833239], [3.368638, 7.07162, 10.886585], [7.85087, 4.48818, 9.97228], [10.090021, 5.778562, 9.093836], [3.356066, 7.094811, 8.134424], [7.869081, 4.486653, 7.24286], [10.089128, 5.773642, 6.48467]]}, "relaxed_by_dft_angstrom": {"symbols": ["W", "W", "W", "W", "W", "W", "W", "W", "W", "W", "W", "W", "W", "W", "W", "W", "W", "W", "W", "W", "W", "W", "W", "W", "W", "W", "W", "W", "W", "W", "W", "W", "W", "W", "W", "W", "W", "W", "W", "W", "W", "W", "W", "W", "W", "W", "W", "Br", "W", "W", "W", "W", "W", "W", "W", "W", "W", "W", "W", "W", "W", "W", "W", "W", "W", "W", "W", "W", "W", "W", "W", "W", "W", "W", "W", "W", "W", "W", "W", "W", "W", "W", "W", "W", "W", "W", "W", "W", "W", "W", "W", "W", "W", "W", "W", "W"], "cell": [[8.96272, 0.0, 0.0], [4.48136, 7.761943, 0.0], [-2.24068, 1.293657, 22.683283]], "positions": [[3.376158, 1.96512, 17.492276], [5.623021, 3.322515, 18.733657], [7.861748, 4.615477, 19.48037], [3.381266, 2.03582, 20.393533], [5.620609, 3.327102, 21.342402], [7.862507, 4.625354, 22.249905], [1.140922, 0.744029, 0.472624], [3.376973, 2.038797, 1.374709], [5.622797, 3.362138, 2.332232], [1.140726, 0.74897, 3.280391], [3.386874, 2.041994, 3.981601], [5.616125, 3.117477, 5.146246], [5.609289, 3.19663, 16.243181], [3.368161, 4.49168, 15.481277], [3.368152, 1.896398, 14.581762], [5.609871, 3.198254, 13.627146], [3.368853, 4.483014, 12.735667], [3.368513, 1.893989, 11.832562], [5.609141, 3.184763, 10.891397], [1.127836, 0.589716, 9.963327], [3.364414, 1.883483, 9.096231], [5.609748, 3.108824, 8.172447], [1.12792, 0.585961, 7.197691], [3.347601, 1.895771, 6.477603], [5.615348, 5.846771, 17.488272], [7.862048, 7.204181, 18.73241], [10.103775, 8.49545, 19.482012], [5.620122, 5.916809, 20.395823], [7.862468, 7.20856, 21.343368], [10.106022, 8.503569, 22.252067], [3.385731, 4.628127, 0.477803], [5.622669, 5.931089, 1.415027], [7.849261, 7.210717, 2.324566], [3.388044, 4.636123, 3.258484], [5.625331, 5.982031, 4.143105], [7.955678, 7.210523, 5.155376], [7.851789, 7.077928, 16.242134], [5.610182, 8.372376, 15.485103], [5.609382, 5.779376, 14.581357], [7.845929, 7.071751, 13.624282], [5.609488, 8.364195, 12.728303], [5.609251, 5.773694, 11.810612], [7.849962, 7.062997, 10.881839], [3.367848, 4.481404, 9.971895], [5.60915, 5.787193, 9.059033], [7.864689, 7.091403, 8.122296], [3.333983, 4.475435, 7.249855], [5.599858, 5.31125, 6.476701], [-1.107739, 1.965245, 17.491387], [1.138929, 3.32211, 18.733199], [3.381059, 4.617173, 19.479589], [-1.099921, 2.034656, 20.397953], [1.141494, 3.327203, 21.342129], [3.381562, 4.629644, 22.25497], [5.621985, 0.746636, 0.465605], [7.867037, 2.039078, 1.375324], [10.103446, 3.337226, 2.32064], [5.621759, 0.741194, 3.194822], [7.85673, 2.040455, 3.981984], [10.097869, 3.275454, 5.229943], [1.129246, 3.196799, 16.242541], [7.852039, 4.491357, 15.482072], [7.850844, 1.896008, 14.581499], [1.128054, 3.192046, 13.626646], [7.849981, 4.482998, 12.735456], [7.850047, 1.89451, 11.832429], [1.12767, 3.184276, 10.882557], [5.609131, 0.591325, 9.977746], [7.854256, 1.883637, 9.096193], [1.125727, 3.155188, 8.150378], [5.610162, 0.602525, 7.240257], [7.871583, 1.896043, 6.477718], [1.134707, 5.848552, 17.493153], [3.380741, 7.205794, 18.73271], [5.620186, 8.49542, 19.481635], [1.14229, 5.916356, 20.396775], [3.38083, 7.206367, 21.352954], [5.619429, 8.503372, 22.25168], [7.858595, 4.628359, 0.477479], [10.103066, 5.913762, 1.373995], [12.359086, 7.210602, 2.324741], [7.85648, 4.63579, 3.261609], [10.104525, 5.919936, 3.982882], [12.243236, 7.208412, 5.154717], [3.368368, 7.07732, 16.242702], [10.091573, 8.37295, 15.479049], [10.090889, 5.778197, 14.581828], [3.373391, 7.072087, 13.62338], [10.090679, 8.361764, 12.735372], [10.090484, 5.773601, 11.829656], [3.368517, 7.063119, 10.882333], [7.849763, 4.48181, 9.970755], [10.090446, 5.773295, 9.092689], [3.353937, 7.091936, 8.12251], [7.881848, 4.477659, 7.244923], [10.091156, 5.768595, 6.478636]]}}, {"cell": "clean Σ5(310) tilt boundary", "k_mesh": [4, 3, 2], "energy_eV": -1122879.6833611936, "stress_GPa": [[5.3505, -0.0, -0.0], [-0.0, 3.3657, -0.0], [-0.0, -0.0, 0.2856]], "total_site_moment_bohr_magnetons": 0.0, "start_made_by": "relaxation in the learned potential PET-OMat", "start_angstrom": {"symbols": ["W", "W", "W", "W", "W", "W", "W", "W", "W", "W", "W", "W", "W", "W", "W", "W", "W", "W", "W", "W", "W", "W", "W", "W", "W", "W", "W", "W", "W", "W", "W", "W", "W", "W", "W", "W", "W", "W", "W", "W", "W", "W", "W", "W", "W", "W", "W", "W", "W", "W", "W", "W", "W", "W", "W", "W", "W", "W", "W", "W", "W", "W", "W", "W", "W", "W", "W", "W", "W", "W", "W", "W", "W", "W", "W", "W", "W", "W", "W", "W", "W", "W", "W", "W", "W", "W", "W", "W", "W", "W", "W", "W", "W", "W", "W", "W", "W", "W", "W", "W", "W", "W", "W", "W", "W", "W", "W", "W"], "cell": [[9.5064, 0.0, 0.0], [0.0, 10.020625, -0.0], [0.0, 0.0, 18.675206]], "positions": [[2.373036, 4.049415, 14.532093], [3.667235, 2.016267, 15.774028], [3.725442, 5.015273, 16.673245], [2.123932, 3.023642, 17.701114], [0.545757, 0.999343, 0.038928], [3.714557, 4.023416, 1.012449], [2.123932, 1.999118, 2.02547], [2.141042, 5.017799, 3.053339], [3.667235, 3.006492, 3.952556], [1.078836, 2.016267, 13.290159], [2.605029, 0.00496, 12.390942], [2.622139, 3.023642, 11.363073], [1.031514, 0.999343, 10.350052], [8.953514, 9.033728, 9.376531], [2.622139, 1.999118, 8.363511], [1.020629, 0.007487, 7.335642], [1.078836, 3.006492, 6.436425], [2.373036, 0.973344, 5.19449], [3.957436, 9.059728, 14.532093], [5.251635, 7.02658, 15.774028], [5.309842, 0.00496, 16.673245], [3.708332, 8.033954, 17.701114], [2.130157, 6.009656, 0.038928], [5.298957, 9.033728, 1.012449], [3.708332, 7.00943, 2.02547], [3.725442, 0.007487, 3.053339], [5.251635, 8.016805, 3.952556], [2.663236, 7.02658, 13.290159], [4.189429, 5.015273, 12.390942], [4.206539, 8.033954, 11.363073], [2.615914, 6.009656, 10.350052], [1.031514, 4.023416, 9.376531], [4.206539, 7.00943, 8.363511], [2.605029, 5.017799, 7.335642], [2.663236, 8.016805, 6.436425], [3.957436, 5.983657, 5.19449], [5.541836, 4.049415, 14.532093], [6.836035, 2.016267, 15.774028], [6.894242, 5.015273, 16.673245], [5.292732, 3.023642, 17.701114], [3.714557, 0.999343, 0.038928], [6.883357, 4.023416, 1.012449], [5.292732, 1.999118, 2.02547], [5.309842, 5.017799, 3.053339], [6.836035, 3.006492, 3.952556], [4.247636, 2.016267, 13.290159], [5.773829, 0.00496, 12.390942], [5.790939, 3.023642, 11.363073], [4.200314, 0.999343, 10.350052], [2.615914, 9.033728, 9.376531], [5.790939, 1.999118, 8.363511], [4.189429, 0.007487, 7.335642], [4.247636, 3.006492, 6.436425], [5.541836, 0.973344, 5.19449], [7.126236, 9.059728, 14.532093], [8.420435, 7.02658, 15.774028], [8.478642, 0.00496, 16.673245], [6.877132, 8.033954, 17.701114], [5.298957, 6.009656, 0.038928], [8.467757, 9.033728, 1.012449], [6.877132, 7.00943, 2.02547], [6.894242, 0.007487, 3.053339], [8.420435, 8.016805, 3.952556], [5.832036, 7.02658, 13.290159], [7.358229, 5.015273, 12.390942], [7.375339, 8.033954, 11.363073], [5.784714, 6.009656, 10.350052], [4.200314, 4.023416, 9.376531], [7.375339, 7.00943, 8.363511], [5.773829, 5.017799, 7.335642], [5.832036, 8.016805, 6.436425], [7.126236, 5.983657, 5.19449], [8.710636, 4.049415, 14.532093], [0.498435, 2.016267, 15.774028], [0.556642, 5.015273, 16.673245], [8.461532, 3.023642, 17.701114], [6.883357, 0.999343, 0.038928], [0.545757, 4.023416, 1.012449], [8.461532, 1.999118, 2.02547], [8.478642, 5.017799, 3.053339], [0.498435, 3.006492, 3.952556], [7.416436, 2.016267, 13.290159], [8.942629, 0.00496, 12.390942], [8.959739, 3.023642, 11.363073], [7.369114, 0.999343, 10.350052], [5.784714, 9.033728, 9.376531], [8.959739, 1.999118, 8.363511], [7.358229, 0.007487, 7.335642], [7.416436, 3.006492, 6.436425], [8.710636, 0.973344, 5.19449], [0.788636, 9.059728, 14.532093], [2.082835, 7.02658, 15.774028], [2.141042, 0.00496, 16.673245], [0.539532, 8.033954, 17.701114], [8.467757, 6.009656, 0.038928], [2.130157, 9.033728, 1.012449], [0.539532, 7.00943, 2.02547], [0.556642, 0.007487, 3.053339], [2.082835, 8.016805, 3.952556], [9.000836, 7.02658, 13.290159], [1.020629, 5.015273, 12.390942], [1.037739, 8.033954, 11.363073], [8.953514, 6.009656, 10.350052], [7.369114, 4.023416, 9.376531], [1.037739, 7.00943, 8.363511], [8.942629, 5.017799, 7.335642], [9.000836, 8.016805, 6.436425], [0.788636, 5.983657, 5.19449]]}, "relaxed_by_dft_angstrom": {"symbols": ["W", "W", "W", "W", "W", "W", "W", "W", "W", "W", "W", "W", "W", "W", "W", "W", "W", "W", "W", "W", "W", "W", "W", "W", "W", "W", "W", "W", "W", "W", "W", "W", "W", "W", "W", "W", "W", "W", "W", "W", "W", "W", "W", "W", "W", "W", "W", "W", "W", "W", "W", "W", "W", "W", "W", "W", "W", "W", "W", "W", "W", "W", "W", "W", "W", "W", "W", "W", "W", "W", "W", "W", "W", "W", "W", "W", "W", "W", "W", "W", "W", "W", "W", "W", "W", "W", "W", "W", "W", "W", "W", "W", "W", "W", "W", "W", "W", "W", "W", "W", "W", "W", "W", "W", "W", "W", "W", "W"], "cell": [[9.5064, 0.0, 0.0], [0.0, 10.020625, 0.0], [0.0, 0.0, 18.675206]], "positions": [[2.373036, 4.037517, 14.532093], [3.594431, 2.003115, 15.765223], [3.662428, 5.007804, 16.67887], [2.076861, 3.022158, 17.704202], [0.490946, 1.002311, 0.036377], [3.659746, 4.020448, 1.015001], [2.076861, 2.000601, 2.022382], [2.078028, 5.025268, 3.047714], [3.594431, 3.019645, 3.961361], [1.15164, 2.003115, 13.298964], [2.668043, -0.002508, 12.385317], [2.66921, 3.022158, 11.359985], [1.086325, 1.002311, 10.352604], [9.008325, 9.030761, 9.37398], [2.66921, 2.000601, 8.366599], [1.083643, 0.014955, 7.341267], [1.15164, 3.019645, 6.42762], [2.373036, 0.985242, 5.19449], [3.957436, 9.047829, 14.532093], [5.178831, 7.013427, 15.765223], [5.246828, -0.002508, 16.67887], [3.661261, 8.032471, 17.704202], [2.075346, 6.012623, 0.036377], [5.244146, 9.030761, 1.015001], [3.661261, 7.010914, 2.022382], [3.662428, 0.014955, 3.047714], [5.178831, 8.029957, 3.961361], [2.73604, 7.013427, 13.298964], [4.252443, 5.007804, 12.385317], [4.25361, 8.032471, 11.359985], [2.670725, 6.012623, 10.352604], [1.086325, 4.020448, 9.37398], [4.25361, 7.010914, 8.366599], [2.668043, 5.025268, 7.341267], [2.73604, 8.029957, 6.42762], [3.957436, 5.995555, 5.19449], [5.541836, 4.037517, 14.532093], [6.763231, 2.003115, 15.765223], [6.831228, 5.007804, 16.67887], [5.245661, 3.022158, 17.704202], [3.659746, 1.002311, 0.036377], [6.828546, 4.020448, 1.015001], [5.245661, 2.000601, 2.022382], [5.246828, 5.025268, 3.047714], [6.763231, 3.019645, 3.961361], [4.32044, 2.003115, 13.298964], [5.836843, -0.002508, 12.385317], [5.83801, 3.022158, 11.359985], [4.255125, 1.002311, 10.352604], [2.670725, 9.030761, 9.37398], [5.83801, 2.000601, 8.366599], [4.252443, 0.014955, 7.341267], [4.32044, 3.019645, 6.42762], [5.541836, 0.985242, 5.19449], [7.126236, 9.047829, 14.532093], [8.347631, 7.013427, 15.765223], [8.415628, -0.002508, 16.67887], [6.830061, 8.032471, 17.704202], [5.244146, 6.012623, 0.036377], [8.412946, 9.030761, 1.015001], [6.830061, 7.010914, 2.022382], [6.831228, 0.014955, 3.047714], [8.347631, 8.029957, 3.961361], [5.90484, 7.013427, 13.298964], [7.421243, 5.007804, 12.385317], [7.42241, 8.032471, 11.359985], [5.839525, 6.012623, 10.352604], [4.255125, 4.020448, 9.37398], [7.42241, 7.010914, 8.366599], [5.836843, 5.025268, 7.341267], [5.90484, 8.029957, 6.42762], [7.126236, 5.995555, 5.19449], [8.710636, 4.037517, 14.532093], [0.425631, 2.003115, 15.765223], [0.493628, 5.007804, 16.67887], [8.414461, 3.022158, 17.704202], [6.828546, 1.002311, 0.036377], [0.490946, 4.020448, 1.015001], [8.414461, 2.000601, 2.022382], [8.415628, 5.025268, 3.047714], [0.425631, 3.019645, 3.961361], [7.48924, 2.003115, 13.298964], [9.005643, -0.002508, 12.385317], [9.00681, 3.022158, 11.359985], [7.423925, 1.002311, 10.352604], [5.839525, 9.030761, 9.37398], [9.00681, 2.000601, 8.366599], [7.421243, 0.014955, 7.341267], [7.48924, 3.019645, 6.42762], [8.710636, 0.985242, 5.19449], [0.788636, 9.047829, 14.532093], [2.010031, 7.013427, 15.765223], [2.078028, -0.002508, 16.67887], [0.492461, 8.032471, 17.704202], [8.412946, 6.012623, 0.036377], [2.075346, 9.030761, 1.015001], [0.492461, 7.010914, 2.022382], [0.493628, 0.014955, 3.047714], [2.010031, 8.029957, 3.961361], [9.07364, 7.013427, 13.298964], [1.083643, 5.007804, 12.385317], [1.08481, 8.032471, 11.359985], [9.008325, 6.012623, 10.352604], [7.423925, 4.020448, 9.37398], [1.08481, 7.010914, 8.366599], [9.005643, 5.025268, 7.341267], [9.07364, 8.029957, 6.42762], [0.788636, 5.995555, 5.19449]]}}, {"cell": "Σ5(310) tilt boundary with one Br", "site": "in place of one W, 0.6 Å from site 2, 11 neighbours at 2.55–3.44 Å and the next at 3.66", "energy_from_the_grain_eV": -1.818, "k_mesh": [4, 3, 2], "energy_eV": -1115271.9417451855, "stress_GPa": [[5.0278, 0.0041, -0.6191], [0.0041, 2.8581, 0.0145], [-0.6191, 0.0145, -0.3315]], "total_site_moment_bohr_magnetons": 0.0, "start_made_by": "relaxation in the learned potential PET-OMat", "start_angstrom": {"symbols": ["W", "W", "W", "W", "W", "W", "W", "W", "W", "W", "W", "W", "W", "W", "W", "W", "W", "W", "W", "W", "W", "W", "W", "W", "W", "W", "W", "W", "W", "W", "W", "W", "W", "W", "W", "W", "W", "W", "W", "W", "W", "W", "W", "W", "W", "W", "W", "W", "W", "W", "W", "W", "W", "W", "W", "W", "W", "W", "W", "W", "W", "W", "W", "W", "W", "W", "W", "W", "W", "W", "W", "Br", "W", "W", "W", "W", "W", "W", "W", "W", "W", "W", "W", "W", "W", "W", "W", "W", "W", "W", "W", "W", "W", "W", "W", "W", "W", "W", "W", "W", "W", "W", "W", "W", "W", "W", "W", "W"], "cell": [[9.5064, 0.0, 0.0], [0.0, 10.020625, 0.0], [0.0, 0.0, 18.675206]], "positions": [[2.377435, 4.046394, 14.539787], [3.586477, 2.010988, 15.767379], [3.652904, 5.014274, 16.678826], [2.0654, 3.028302, 17.703026], [0.483843, 1.010967, 0.0438], [3.635776, 4.022661, 1.00671], [2.059708, 2.014901, 2.03431], [2.067276, 5.035916, 3.050976], [3.593252, 3.031021, 3.976903], [1.168533, 2.008571, 13.309039], [2.685174, 0.005135, 12.391098], [2.688796, 3.027009, 11.375909], [1.111586, 1.010415, 10.36469], [9.038599, 9.043955, 9.393248], [2.691723, 2.009354, 8.372545], [1.105805, 0.020592, 7.349703], [1.166233, 3.032883, 6.432724], [2.374502, 0.989852, 5.201568], [3.961458, 9.060613, 14.538091], [5.167892, 7.02389, 15.764137], [5.238845, 0.006379, 16.680216], [3.64633, 8.042956, 17.702615], [2.056057, 6.022838, 0.041636], [5.223412, 9.044666, 1.004712], [3.637043, 7.025143, 2.012787], [3.646396, 0.024325, 3.051301], [5.135214, 8.078236, 3.958424], [2.755191, 7.021444, 13.309074], [4.267774, 5.014667, 12.397911], [4.276508, 8.041219, 11.368897], [2.697684, 6.022336, 10.3635], [1.107838, 4.026392, 9.384769], [4.290849, 7.027059, 8.372187], [2.703633, 5.037437, 7.360504], [2.761848, 8.035992, 6.434375], [3.916274, 6.001761, 5.186065], [5.5456, 4.042409, 14.538573], [6.758696, 2.010165, 15.767421], [6.825381, 5.015912, 16.676752], [5.236479, 3.028727, 17.704194], [3.641212, 1.011128, 0.036987], [6.818127, 4.028525, 1.000321], [5.23088, 1.99695, 2.013763], [5.205949, 5.032467, 2.956855], [6.766174, 2.950078, 3.919995], [4.335816, 2.00738, 13.306415], [5.852525, 0.005682, 12.39092], [5.858317, 3.028545, 11.37075], [4.274613, 1.009367, 10.358743], [2.698419, 9.03751, 9.377994], [5.860301, 2.000153, 8.377788], [4.286365, 0.00866, 7.336308], [4.331136, 3.031635, 6.447584], [5.53879, 0.993239, 5.196617], [7.131587, 9.062091, 14.539476], [8.339945, 7.024313, 15.766743], [8.410275, 0.005351, 16.686051], [6.819127, 8.041961, 17.70352], [5.223844, 6.021955, 0.013892], [8.40198, 9.037661, 1.021437], [6.801068, 7.043631, 1.988026], [6.819627, 0.008849, 3.048086], [8.279272, 7.999181, 3.985363], [5.922831, 7.023162, 13.311458], [7.437576, 5.016146, 12.401886], [7.444861, 8.042253, 11.374177], [5.862145, 6.023256, 10.383127], [4.274302, 4.026227, 9.394472], [7.472165, 7.032484, 8.406228], [5.881495, 5.054188, 7.448444], [5.988792, 8.017576, 6.42192], [6.732015, 5.428686, 5.091134], [8.716791, 4.043571, 14.541658], [0.419425, 2.010503, 15.770371], [0.487727, 5.014031, 16.683616], [8.407719, 3.029736, 17.709619], [6.818785, 1.008004, 0.033184], [0.473809, 4.032394, 1.027058], [8.407906, 1.992697, 2.021535], [8.395345, 5.06529, 2.998246], [0.40012, 3.050263, 3.973013], [7.504878, 2.008118, 13.308361], [9.023154, 0.006259, 12.395593], [9.028465, 3.027819, 11.371556], [7.445026, 1.009049, 10.364572], [5.864269, 9.036608, 9.381637], [9.026014, 1.998628, 8.375497], [7.440905, 0.01524, 7.349046], [7.49931, 3.004304, 6.450655], [8.721267, 0.99855, 5.209472], [0.794325, 9.060626, 14.540775], [1.999957, 7.022913, 15.768087], [2.070007, 0.005237, 16.685637], [0.481107, 8.04195, 17.708966], [8.402074, 6.024049, 0.023607], [2.05599, 9.038775, 1.024483], [0.467238, 7.023641, 2.034716], [0.468849, 0.009893, 3.072774], [1.991221, 8.038226, 3.968813], [9.094305, 7.021886, 13.312628], [1.102675, 5.014504, 12.398212], [1.110163, 8.042845, 11.374902], [9.037459, 6.02288, 10.387046], [7.44937, 4.027036, 9.401185], [1.117973, 7.022478, 8.386611], [9.074824, 5.030216, 7.409264], [9.116251, 8.042937, 6.437199], [0.818204, 6.023258, 5.221652]]}, "relaxed_by_dft_angstrom": {"symbols": ["W", "W", "W", "W", "W", "W", "W", "W", "W", "W", "W", "W", "W", "W", "W", "W", "W", "W", "W", "W", "W", "W", "W", "W", "W", "W", "W", "W", "W", "W", "W", "W", "W", "W", "W", "W", "W", "W", "W", "W", "W", "W", "W", "W", "W", "W", "W", "W", "W", "W", "W", "W", "W", "W", "W", "W", "W", "W", "W", "W", "W", "W", "W", "W", "W", "W", "W", "W", "W", "W", "W", "Br", "W", "W", "W", "W", "W", "W", "W", "W", "W", "W", "W", "W", "W", "W", "W", "W", "W", "W", "W", "W", "W", "W", "W", "W", "W", "W", "W", "W", "W", "W", "W", "W", "W", "W", "W", "W"], "cell": [[9.5064, 0.0, 0.0], [0.0, 10.020625, 0.0], [0.0, 0.0, 18.675206]], "positions": [[2.379072, 4.049699, 14.539071], [3.575465, 2.009191, 15.76739], [3.64331, 5.011474, 16.683557], [2.051849, 3.02496, 17.703157], [0.471992, 1.010504, 0.045682], [3.62583, 4.023567, 1.008095], [2.045523, 2.014901, 2.034358], [2.059156, 5.032474, 3.05272], [3.601333, 3.020617, 3.975419], [1.177487, 2.008528, 13.31211], [2.696899, 0.002634, 12.389611], [2.70135, 3.023265, 11.373957], [1.123917, 1.011151, 10.360867], [9.051241, 9.045299, 9.393552], [2.707179, 2.008368, 8.36952], [1.118506, 0.021162, 7.353161], [1.170214, 3.027312, 6.433264], [2.379626, 0.98738, 5.200184], [3.96139, 9.055988, 14.535262], [5.158944, 7.019758, 15.762405], [5.229898, 0.003442, 16.680845], [3.634346, 8.039518, 17.699721], [2.039933, 6.022253, 0.042744], [5.213613, 9.048291, 1.001544], [3.613273, 7.027461, 2.005519], [3.639415, 0.023651, 3.048141], [5.106842, 8.08721, 3.947313], [2.765778, 7.020912, 13.310205], [4.27936, 5.01234, 12.395318], [4.289339, 8.035989, 11.3664], [2.713226, 6.021162, 10.364714], [1.117264, 4.023873, 9.382775], [4.317274, 7.016851, 8.357809], [2.717145, 5.040872, 7.360641], [2.78265, 8.041963, 6.435794], [3.842672, 5.976498, 5.15546], [5.548668, 4.042434, 14.536896], [6.750025, 2.007694, 15.766747], [6.817965, 5.012645, 16.680742], [5.225734, 3.026152, 17.703188], [3.629949, 1.011406, 0.039715], [6.812315, 4.028526, 1.012246], [5.220383, 1.997463, 2.010217], [5.209307, 5.030638, 2.970394], [6.75567, 2.927288, 3.927826], [4.344826, 2.005594, 13.308056], [5.86435, 0.002222, 12.386914], [5.871093, 3.026628, 11.372479], [4.289648, 1.005408, 10.358388], [2.713702, 9.037066, 9.381028], [5.872712, 2.002985, 8.37321], [4.294919, 0.009021, 7.339668], [4.346943, 3.035917, 6.442328], [5.530459, 0.992761, 5.207092], [7.132023, 9.058362, 14.541113], [8.328923, 7.020185, 15.768518], [8.401421, 0.001445, 16.687784], [6.806942, 8.039171, 17.702398], [5.210327, 6.020105, 0.017137], [8.389714, 9.038927, 1.022968], [6.777303, 7.044329, 1.987461], [6.815718, 0.005011, 3.051042], [8.271036, 7.98683, 3.997656], [5.935789, 7.021993, 13.310304], [7.447363, 5.012283, 12.401822], [7.457625, 8.039876, 11.374703], [5.87514, 6.022063, 10.374916], [4.286568, 4.02199, 9.392577], [7.509273, 7.02781, 8.401138], [5.919218, 5.043189, 7.426038], [6.015245, 7.987727, 6.414754], [6.63919, 5.745434, 5.084432], [8.717935, 4.043942, 14.539806], [0.410828, 2.006704, 15.770105], [0.479008, 5.009486, 16.688593], [8.39608, 3.028004, 17.709473], [6.808616, 1.01059, 0.03511], [0.457662, 4.02958, 1.034532], [8.396374, 1.996655, 2.028341], [8.35576, 5.05365, 3.041615], [0.39321, 3.051233, 3.982417], [7.516996, 2.003333, 13.313173], [9.035171, 0.002368, 12.391505], [9.038658, 3.025351, 11.373668], [7.456744, 1.008697, 10.361509], [5.878944, 9.03367, 9.375719], [9.036688, 1.999047, 8.372676], [7.446403, 0.004136, 7.339755], [7.521809, 2.991793, 6.432593], [8.738306, 0.991001, 5.213126], [0.793402, 9.059588, 14.541721], [1.990921, 7.020155, 15.76752], [2.060683, 0.002458, 16.690699], [0.469659, 8.036299, 17.710674], [8.388614, 6.022282, 0.032393], [2.042073, 9.035122, 1.026379], [0.441774, 7.012044, 2.04889], [0.459876, 0.004917, 3.07157], [1.974671, 8.040595, 3.973972], [9.105976, 7.021689, 13.31571], [1.113907, 5.011357, 12.393205], [1.12372, 8.040487, 11.374776], [9.048595, 6.022391, 10.385822], [7.457648, 4.02348, 9.398206], [1.142393, 7.020937, 8.389831], [9.07844, 5.029478, 7.404761], [9.149445, 8.046593, 6.432522], [0.837081, 6.004254, 5.22356]]}}, {"cell": "Σ5(310) tilt boundary with one Br", "site": "in place of one W, 0.2 Å from site 1, with like sites only 2.57 Å apart, 6 neighbours at 2.50–2.88 Å and the next at 3.07", "energy_from_the_grain_eV": -1.816, "k_mesh": [4, 3, 2], "energy_eV": -1115271.9447167178, "stress_GPa": [[5.0497, 0.0031, -0.3997], [0.0031, 3.2043, 0.375], [-0.3997, 0.375, 0.0723]], "total_site_moment_bohr_magnetons": 0.0, "start_made_by": "relaxation in the learned potential PET-OMat", "start_angstrom": {"symbols": ["W", "W", "W", "W", "W", "W", "W", "W", "W", "W", "W", "W", "W", "W", "W", "W", "W", "W", "W", "W", "W", "W", "W", "W", "W", "W", "W", "W", "W", "W", "W", "W", "W", "W", "W", "W", "W", "W", "W", "W", "W", "W", "W", "W", "W", "W", "W", "W", "W", "W", "W", "W", "W", "W", "W", "W", "W", "W", "W", "W", "W", "W", "W", "W", "W", "W", "W", "W", "W", "W", "W", "W", "W", "W", "W", "W", "W", "W", "W", "W", "W", "W", "W", "W", "W", "W", "W", "W", "W", "W", "W", "Br", "W", "W", "W", "W", "W", "W", "W", "W", "W", "W", "W", "W", "W", "W", "W", "W"], "cell": [[9.5064, 0.0, 0.0], [0.0, 10.020625, 0.0], [0.0, 0.0, 18.675206]], "positions": [[2.382319, 3.961948, 14.516977], [3.639101, 1.996698, 15.783259], [3.71032, 4.969072, 16.735338], [2.100384, 3.001843, 17.72082], [0.513568, 0.989634, 0.03968], [3.688017, 3.994408, 1.04047], [2.094386, 1.984926, 2.031371], [2.092172, 5.017075, 3.057866], [3.609892, 3.009766, 3.969001], [1.123792, 2.015115, 13.293032], [2.648631, 0.02881, 12.36798], [2.646828, 3.049581, 11.357753], [1.066582, 1.018479, 10.351514], [8.987482, 9.048607, 9.373221], [2.654342, 2.01555, 8.369664], [1.06899, 0.02533, 7.343816], [1.140476, 3.028607, 6.435351], [2.375128, 0.986202, 5.201478], [4.011822, 9.168516, 14.481638], [5.274554, 7.012657, 15.801911], [5.271641, -0.014552, 16.694055], [3.669641, 8.003746, 17.70471], [2.100149, 5.989648, 0.098506], [5.255039, 9.009585, 1.011275], [3.682763, 6.999356, 2.045495], [3.673262, 0.004115, 3.051122], [5.196744, 8.027862, 3.963683], [2.642799, 7.062432, 13.28845], [4.209422, 5.048713, 12.409361], [4.220389, 8.052626, 11.37022], [2.648057, 6.034101, 10.359069], [1.066364, 4.037755, 9.383526], [4.236877, 7.025498, 8.375881], [2.654126, 5.036361, 7.350232], [2.723693, 8.037888, 6.435429], [3.959635, 6.001049, 5.205457], [5.546876, 4.062016, 14.538434], [6.788375, 1.999553, 15.775573], [6.860055, 4.988003, 16.70116], [5.277062, 3.008984, 17.723249], [3.679955, 0.98857, 0.044499], [6.851628, 4.008348, 1.028166], [5.266065, 1.981488, 2.03106], [5.26248, 5.016025, 3.066291], [6.780094, 3.011773, 3.965503], [4.292245, 2.025812, 13.298613], [5.817768, 0.026526, 12.386543], [5.815017, 3.048685, 11.368095], [4.237821, 1.021962, 10.354167], [2.653686, 9.047221, 9.372685], [5.823002, 2.017277, 8.372304], [4.23875, 0.026621, 7.345249], [4.30947, 3.030657, 6.436531], [5.544781, 0.989118, 5.200358], [7.129071, 9.079296, 14.526183], [8.309193, 7.015303, 15.756846], [8.450757, -0.016183, 16.677891], [6.858862, 8.021546, 17.72049], [5.265502, 5.997037, 0.057056], [8.444754, 9.011654, 1.006628], [6.84952, 7.001124, 2.026983], [6.844076, 0.006344, 3.05802], [8.361181, 8.026783, 3.962149], [5.858007, 7.044717, 13.305104], [7.386934, 5.034107, 12.403277], [7.394938, 8.056391, 11.358048], [5.814212, 6.032435, 10.365066], [4.235179, 4.040148, 9.385588], [7.403677, 7.023945, 8.372376], [5.823075, 5.037295, 7.35109], [5.891818, 8.038562, 6.434487], [7.127742, 5.999889, 5.20496], [8.719389, 4.070657, 14.540857], [0.443806, 2.005852, 15.770929], [0.529587, 4.997251, 16.726897], [8.435481, 3.005134, 17.71827], [6.852525, 0.976832, 0.043278], [0.50528, 3.995864, 1.035513], [8.431505, 1.982386, 2.029422], [8.430104, 5.016611, 3.062943], [0.440729, 3.009514, 3.967516], [7.47125, 2.030763, 13.302723], [8.988624, 0.015414, 12.388329], [8.982898, 3.042989, 11.364096], [7.403031, 1.023886, 10.352475], [5.821116, 9.049213, 9.375262], [8.990795, 2.016242, 8.370351], [7.406929, 0.025461, 7.346473], [7.477736, 3.028408, 6.434652], [8.71249, 0.985482, 5.199614], [0.801847, 9.126451, 14.476956], [2.061132, 6.757886, 15.700501], [2.107832, 0.003243, 16.665688], [0.536963, 8.004408, 17.679273], [8.443255, 5.999748, 0.047166], [2.093807, 9.010786, 1.010441], [0.506231, 7.000959, 2.040962], [0.50703, 0.004646, 3.048958], [2.024071, 8.025881, 3.9676], [9.017974, 7.052319, 13.285502], [1.049272, 5.02846, 12.403722], [1.064664, 8.046895, 11.354983], [8.983482, 6.03016, 10.356876], [7.402702, 4.039068, 9.383175], [1.066865, 7.023548, 8.371363], [8.99085, 5.035732, 7.348775], [9.060127, 8.037615, 6.432807], [0.789499, 5.998653, 5.204355]]}, "relaxed_by_dft_angstrom": {"symbols": ["W", "W", "W", "W", "W", "W", "W", "W", "W", "W", "W", "W", "W", "W", "W", "W", "W", "W", "W", "W", "W", "W", "W", "W", "W", "W", "W", "W", "W", "W", "W", "W", "W", "W", "W", "W", "W", "W", "W", "W", "W", "W", "W", "W", "W", "W", "W", "W", "W", "W", "W", "W", "W", "W", "W", "W", "W", "W", "W", "W", "W", "W", "W", "W", "W", "W", "W", "W", "W", "W", "W", "W", "W", "W", "W", "W", "W", "W", "W", "W", "W", "W", "W", "W", "W", "W", "W", "W", "W", "W", "W", "Br", "W", "W", "W", "W", "W", "W", "W", "W", "W", "W", "W", "W", "W", "W", "W", "W"], "cell": [[9.5064, 0.0, 0.0], [0.0, 10.020625, 0.0], [0.0, 0.0, 18.675206]], "positions": [[2.380191, 3.991175, 14.53698], [3.625452, 1.995685, 15.773946], [3.734069, 4.963091, 16.736461], [2.092521, 3.007996, 17.713563], [0.513465, 0.989277, 0.036695], [3.681313, 3.995418, 1.040429], [2.08998, 1.985579, 2.029994], [2.086716, 5.017009, 3.054827], [3.601109, 3.005657, 3.968286], [1.140622, 2.023734, 13.29886], [2.649518, 0.026481, 12.372999], [2.653374, 3.050614, 11.362195], [1.071128, 1.018316, 10.35542], [8.991851, 9.049333, 9.374728], [2.658645, 2.015451, 8.37133], [1.071678, 0.026585, 7.347551], [1.145635, 3.028545, 6.434684], [2.370031, 0.981514, 5.20257], [4.043862, 9.154311, 14.471777], [5.287809, 7.017254, 15.805654], [5.268663, -0.011771, 16.69958], [3.662007, 8.008909, 17.708388], [2.095161, 5.992183, 0.088033], [5.251831, 9.010944, 1.018833], [3.675023, 6.995116, 2.049456], [3.667924, 0.005186, 3.048881], [5.18739, 8.027641, 3.965271], [2.63176, 7.043397, 13.293421], [4.207072, 5.050361, 12.420698], [4.224345, 8.052368, 11.373675], [2.650404, 6.033808, 10.36673], [1.070243, 4.036297, 9.381417], [4.241374, 7.02732, 8.377456], [2.655978, 5.037492, 7.351902], [2.729382, 8.037266, 6.435846], [3.952299, 5.999148, 5.199588], [5.546957, 4.045596, 14.542062], [6.780631, 1.986564, 15.769889], [6.862681, 4.985634, 16.698028], [5.269759, 3.008776, 17.719209], [3.676639, 0.98886, 0.041459], [6.848449, 4.008616, 1.025722], [5.261801, 1.983578, 2.029342], [5.259379, 5.013657, 3.068438], [6.777064, 3.009803, 3.961836], [4.301969, 2.025848, 13.298262], [5.825026, 0.028646, 12.386642], [5.821457, 3.048786, 11.368428], [4.239184, 1.023456, 10.356238], [2.654705, 9.047232, 9.377889], [5.827101, 2.016736, 8.37149], [4.242399, 0.0277, 7.348122], [4.312651, 3.031642, 6.434086], [5.540101, 0.990576, 5.203224], [7.131932, 9.080437, 14.514069], [8.292546, 7.021583, 15.751656], [8.446769, -0.01733, 16.678444], [6.85138, 8.022767, 17.720238], [5.262585, 6.000054, 0.058973], [8.436738, 9.017335, 1.010971], [6.844907, 6.997816, 2.027461], [6.839469, 0.005842, 3.061164], [8.358415, 8.026498, 3.959505], [5.873198, 7.041811, 13.301868], [7.389762, 5.029112, 12.395065], [7.398458, 8.056574, 11.355235], [5.817175, 6.031182, 10.363969], [4.238986, 4.041977, 9.386453], [7.408663, 7.026077, 8.368405], [5.823973, 5.037987, 7.348947], [5.896668, 8.038236, 6.43287], [7.122787, 5.998337, 5.203576], [8.727536, 4.06683, 14.543122], [0.437003, 2.0056, 15.771029], [0.53352, 4.997301, 16.71129], [8.427841, 3.005175, 17.713794], [6.850608, 0.98114, 0.043062], [0.501846, 3.995786, 1.0336], [8.427978, 1.983539, 2.027596], [8.423476, 5.014724, 3.061062], [0.437807, 3.009328, 3.966961], [7.482688, 2.030429, 13.298756], [8.996683, 0.018034, 12.397694], [8.990936, 3.040557, 11.361833], [7.407169, 1.022248, 10.351526], [5.824139, 9.049118, 9.378215], [8.99614, 2.016404, 8.370413], [7.410803, 0.027239, 7.346444], [7.480671, 3.027122, 6.433928], [8.708192, 0.984006, 5.198454], [0.811173, 9.080844, 14.487301], [2.074582, 6.805563, 15.71704], [2.106659, 0.01277, 16.676435], [0.516983, 8.008478, 17.699278], [8.439738, 6.000545, 0.041782], [2.086505, 9.012409, 1.011676], [0.502459, 6.998202, 2.042837], [0.503243, 0.006157, 3.048689], [2.019226, 8.028366, 3.969622], [9.000144, 7.047656, 13.269371], [1.03675, 5.025097, 12.394154], [1.070664, 8.049623, 11.355647], [8.98553, 6.029036, 10.352174], [7.405935, 4.04069, 9.380536], [1.071943, 7.022644, 8.370914], [8.992936, 5.036559, 7.344636], [9.067173, 8.039715, 6.429051], [0.785029, 5.996832, 5.200755]]}}, {"cell": "Σ5(310) tilt boundary with one Br", "site": "in place of one W, 0.6 Å from site 3, 4 neighbours at 2.49–2.69 Å and the next at 2.91", "energy_from_the_grain_eV": -1.295, "k_mesh": [4, 3, 2], "energy_eV": -1115271.4203787586, "stress_GPa": [[4.7885, 0.0729, -0.0492], [0.0729, 2.8145, -0.0225], [-0.0492, -0.0225, -0.226]], "total_site_moment_bohr_magnetons": 0.0, "start_made_by": "relaxation in the learned potential PET-OMat", "start_angstrom": {"symbols": ["W", "W", "W", "W", "W", "W", "W", "W", "W", "W", "W", "W", "W", "W", "W", "W", "W", "W", "W", "W", "W", "W", "W", "W", "W", "W", "W", "W", "W", "W", "W", "W", "W", "W", "W", "W", "W", "W", "W", "W", "W", "W", "W", "W", "W", "W", "W", "W", "W", "W", "W", "W", "W", "W", "W", "W", "W", "W", "W", "W", "W", "Br", "W", "W", "W", "W", "W", "W", "W", "W", "W", "W", "W", "W", "W", "W", "W", "W", "W", "W", "W", "W", "W", "W", "W", "W", "W", "W", "W", "W", "W", "W", "W", "W", "W", "W", "W", "W", "W", "W", "W", "W", "W", "W", "W", "W", "W", "W"], "cell": [[9.5064, 0.0, 0.0], [0.0, 10.020625, 0.0], [0.0, 0.0, 18.675206]], "positions": [[2.369137, 4.041026, 14.532846], [3.586809, 2.001955, 15.76175], [3.657218, 5.00552, 16.676872], [2.072134, 3.013393, 17.706193], [0.479774, 0.997027, 0.037754], [3.661115, 4.004617, 1.013337], [2.07404, 2.003666, 2.01775], [2.076839, 5.020013, 3.040981], [3.591836, 3.015338, 3.960689], [1.148961, 2.006138, 13.300707], [2.665752, 0.001447, 12.391487], [2.667998, 3.02876, 11.364237], [1.084774, 1.008056, 10.360491], [9.007904, 9.034185, 9.379098], [2.667262, 2.012102, 8.379829], [1.086756, 0.022172, 7.358036], [1.16232, 3.037375, 6.428061], [2.384242, 0.984649, 5.207609], [3.95425, 9.044247, 14.533822], [5.17762, 7.012878, 15.766689], [5.241576, -0.00539, 16.668837], [3.664717, 8.032175, 17.708353], [2.072221, 6.009889, 0.028698], [5.24246, 9.025372, 1.015328], [3.658723, 7.006434, 2.010873], [3.653881, 0.01128, 3.033867], [5.145915, 7.999491, 3.942319], [2.73237, 7.013555, 13.299928], [4.25055, 5.012154, 12.386627], [4.252558, 8.036488, 11.36282], [2.670038, 6.019227, 10.354701], [1.085771, 4.0294, 9.377609], [4.255367, 7.02289, 8.36479], [2.666775, 5.040285, 7.350092], [2.735334, 8.044671, 6.429917], [3.960068, 6.018221, 5.18801], [5.538981, 4.038591, 14.530555], [6.762046, 1.997835, 15.767975], [6.82951, 5.001944, 16.672902], [5.240296, 3.020564, 17.691251], [3.660926, 0.997978, 0.03462], [6.825339, 4.012987, 1.011127], [5.228844, 2.007401, 2.010387], [5.232066, 5.033745, 3.04029], [6.730051, 3.111171, 3.958752], [4.318027, 2.005507, 13.299731], [5.834667, 0.00115, 12.388838], [5.837, 3.027814, 11.362633], [4.254148, 1.008131, 10.359357], [2.668244, 9.033954, 9.386638], [5.837353, 2.010018, 8.373521], [4.248475, 0.030787, 7.356596], [4.311721, 3.032309, 6.434263], [5.492466, 0.992596, 5.256783], [7.123848, 9.046692, 14.53144], [8.345476, 7.012473, 15.767521], [8.413416, -0.004702, 16.668901], [6.828022, 8.030478, 17.702793], [5.239326, 5.996522, 0.024406], [8.41983, 9.014817, 0.994022], [6.820975, 6.993194, 1.992774], [7.08737, 0.090393, 3.547428], [8.362649, 7.999208, 3.942578], [5.901268, 7.014037, 13.299428], [7.418743, 5.012472, 12.386379], [7.420703, 8.036295, 11.362473], [5.839335, 6.019056, 10.351542], [4.255706, 4.030603, 9.377363], [7.422997, 7.019246, 8.361636], [5.836977, 5.035661, 7.336027], [5.903367, 8.0488, 6.418458], [7.13432, 5.991627, 5.190316], [8.707763, 4.039892, 14.533641], [0.421595, 2.002747, 15.764191], [0.492843, 5.004878, 16.680021], [8.411635, 3.015861, 17.701733], [6.816339, 0.99379, 0.029293], [0.480128, 4.001872, 1.018026], [8.38483, 1.986071, 2.02999], [8.423674, 5.031036, 3.042702], [0.43084, 3.022357, 3.956452], [7.485812, 2.005948, 13.301307], [9.002936, 0.001584, 12.389676], [9.004532, 3.028437, 11.365547], [7.422951, 1.008299, 10.35769], [5.837258, 9.034932, 9.379432], [9.009078, 2.013048, 8.380183], [7.425349, 0.017762, 7.368327], [7.494155, 3.02561, 6.438963], [8.81148, 1.016415, 5.301952], [0.785649, 9.046523, 14.537833], [2.007243, 7.012034, 15.760438], [2.073875, -0.006934, 16.68496], [0.484678, 8.031197, 17.712253], [8.41127, 5.992615, 0.026934], [2.075622, 9.02426, 1.006807], [0.492543, 7.002068, 2.013364], [0.561814, 0.013254, 3.032307], [2.015406, 8.017449, 3.957914], [9.069873, 7.015063, 13.300664], [1.080562, 5.012642, 12.386699], [1.082656, 8.036552, 11.364014], [9.006459, 6.018912, 10.353581], [7.423124, 4.027683, 9.37702], [1.083727, 7.021776, 8.36619], [9.005019, 5.033254, 7.344602], [9.072912, 8.036571, 6.412899], [0.798717, 5.984932, 5.197707]]}, "relaxed_by_dft_angstrom": {"symbols": ["W", "W", "W", "W", "W", "W", "W", "W", "W", "W", "W", "W", "W", "W", "W", "W", "W", "W", "W", "W", "W", "W", "W", "W", "W", "W", "W", "W", "W", "W", "W", "W", "W", "W", "W", "W", "W", "W", "W", "W", "W", "W", "W", "W", "W", "W", "W", "W", "W", "W", "W", "W", "W", "W", "W", "W", "W", "W", "W", "W", "W", "Br", "W", "W", "W", "W", "W", "W", "W", "W", "W", "W", "W", "W", "W", "W", "W", "W", "W", "W", "W", "W", "W", "W", "W", "W", "W", "W", "W", "W", "W", "W", "W", "W", "W", "W", "W", "W", "W", "W", "W", "W", "W", "W", "W", "W", "W", "W"], "cell": [[9.5064, 0.0, 0.0], [0.0, 10.020625, 0.0], [0.0, 0.0, 18.675206]], "positions": [[2.36406, 4.047048, 14.532402], [3.584349, 2.004891, 15.75921], [3.653376, 5.008284, 16.677265], [2.066799, 3.017654, 17.700398], [0.474741, 1.005198, 0.033867], [3.653224, 4.014269, 1.009108], [2.066925, 2.012068, 2.020265], [2.07507, 5.025627, 3.040495], [3.582332, 3.023829, 3.970188], [1.151638, 2.005914, 13.300882], [2.666489, -0.002553, 12.393304], [2.667111, 3.023219, 11.364631], [1.086301, 1.001947, 10.36046], [9.005524, 9.028873, 9.379337], [2.670084, 2.005391, 8.378484], [1.084134, 0.015902, 7.3619], [1.160881, 3.032332, 6.429571], [2.386387, 0.973938, 5.208319], [3.948742, 9.038522, 14.534587], [5.1749, 7.012188, 15.768296], [5.239053, 0.000844, 16.66452], [3.656656, 8.037093, 17.70157], [2.069457, 6.015981, 0.02651], [5.244221, 9.031685, 1.01052], [3.652039, 7.013682, 2.009853], [3.665534, 0.016757, 3.0352], [5.156737, 8.007851, 3.943718], [2.734953, 7.010905, 13.302536], [4.250566, 5.007431, 12.386326], [4.253509, 8.031636, 11.362899], [2.668947, 6.012741, 10.354736], [1.085099, 4.023548, 9.373769], [4.252705, 7.014558, 8.368434], [2.669309, 5.031408, 7.341589], [2.734193, 8.038785, 6.431712], [3.965582, 6.025727, 5.194243], [5.535211, 4.036393, 14.528895], [6.759501, 1.999713, 15.766539], [6.825582, 5.006771, 16.667264], [5.236977, 3.023554, 17.686993], [3.658449, 1.00626, 0.032744], [6.820459, 4.019829, 1.00524], [5.216765, 2.030323, 2.010948], [5.231135, 5.047401, 3.030453], [6.708114, 3.143186, 3.960001], [4.318832, 2.003151, 13.299523], [5.834179, -0.004623, 12.390222], [5.837437, 3.021891, 11.364063], [4.254593, 1.001197, 10.357982], [2.668844, 9.027727, 9.387406], [5.83894, 2.001251, 8.378186], [4.252276, 0.021419, 7.350293], [4.31202, 3.014104, 6.439588], [5.503218, 0.983908, 5.246466], [7.122012, 9.046112, 14.529739], [8.33766, 7.018115, 15.765627], [8.40864, 0.00152, 16.665792], [6.8227, 8.036096, 17.699986], [5.23581, 6.004628, 0.02443], [8.426132, 9.019468, 0.988978], [6.816457, 7.005121, 1.986629], [7.207243, 0.126924, 3.547544], [8.379856, 7.992745, 3.957952], [5.904594, 7.012165, 13.303485], [7.418658, 5.007943, 12.38572], [7.421355, 8.03016, 11.36463], [5.838746, 6.011907, 10.353318], [4.255511, 4.024324, 9.376361], [7.421749, 7.006751, 8.364206], [5.831254, 5.023215, 7.33735], [5.898626, 8.032054, 6.424704], [7.145197, 5.986855, 5.190009], [8.701908, 4.040824, 14.534999], [0.419655, 2.006204, 15.76315], [0.488813, 5.009464, 16.67936], [8.40723, 3.021518, 17.69918], [6.810799, 0.996956, 0.02581], [0.480417, 4.013778, 1.01492], [8.369601, 2.011541, 2.023088], [8.423235, 5.037981, 3.037961], [0.42223, 3.023393, 3.962355], [7.489327, 2.003943, 13.301615], [9.004692, -0.003668, 12.388378], [9.004969, 3.023435, 11.366538], [7.42393, 1.001916, 10.361269], [5.836383, 9.026574, 9.381346], [9.00784, 2.007072, 8.382366], [7.420442, 0.005906, 7.372532], [7.474209, 3.010385, 6.439115], [8.841151, 1.007886, 5.331853], [0.782529, 9.048977, 14.535897], [2.003536, 7.014882, 15.761172], [2.071393, 0.000317, 16.684658], [0.481098, 8.036342, 17.709516], [8.405117, 6.001131, 0.024902], [2.080096, 9.0347, 1.0097], [0.491188, 7.00614, 2.012972], [0.564475, 0.020512, 3.026315], [2.015612, 8.016641, 3.958272], [9.077221, 7.012182, 13.305138], [1.080338, 5.006824, 12.383253], [1.083219, 8.030907, 11.365454], [9.006897, 6.012774, 10.353571], [7.423603, 4.019354, 9.376129], [1.084599, 7.013008, 8.369158], [9.000596, 5.021402, 7.339065], [9.073665, 8.020835, 6.420686], [0.805529, 5.985685, 5.205958]]}}, {"cell": "clean Σ5(210) tilt boundary", "k_mesh": [4, 5, 2], "energy_eV": -873348.3189772194, "stress_GPa": [[3.3706, -0.0, -0.0], [-0.0, 5.5311, -0.2072], [-0.0, -0.2072, -0.4242]], "total_site_moment_bohr_magnetons": 0.0, "start_made_by": "relaxation in the learned potential PET-OMat", "start_angstrom": {"symbols": ["W", "W", "W", "W", "W", "W", "W", "W", "W", "W", "W", "W", "W", "W", "W", "W", "W", "W", "W", "W", "W", "W", "W", "W", "W", "W", "W", "W", "W", "W", "W", "W", "W", "W", "W", "W", "W", "W", "W", "W", "W", "W", "W", "W", "W", "W", "W", "W", "W", "W", "W", "W", "W", "W", "W", "W", "W", "W", "W", "W", "W", "W", "W", "W", "W", "W", "W", "W", "W", "W", "W", "W", "W", "W", "W", "W", "W", "W", "W", "W", "W", "W", "W", "W"], "cell": [[9.5064, 0.0, 0.0], [0.0, 7.085652, -0.0], [0.0, 3.306638, 20.520443]], "positions": [[3.970209, 3.600212, 15.519647], [0.779628, 8.123897, 16.835357], [2.358479, 5.814654, 17.08991], [0.761426, 3.705088, 18.057112], [2.355851, 8.637612, 18.879548], [0.770476, 6.485884, 19.421484], [2.352271, 4.395196, 20.117152], [0.767871, 5.997324, 0.43363], [2.354876, 3.906635, 1.129298], [0.771451, 1.754907, 1.671234], [2.345826, 6.687431, 2.49367], [0.774079, 4.577866, 3.460872], [2.364028, 2.268622, 3.715425], [8.723409, 6.792307, 5.031135], [2.373225, 8.440734, 14.781387], [0.788469, 6.260238, 14.281491], [2.377151, 4.167662, 13.43645], [0.790632, 9.103131, 12.713477], [2.374877, 6.957608, 12.073892], [0.790309, 4.85036, 11.343354], [2.374733, 2.725587, 10.60598], [0.790333, 7.666932, 9.944802], [2.374709, 5.542159, 9.207428], [0.790477, 3.434911, 8.47689], [2.375032, 1.289388, 7.837305], [0.792751, 6.224857, 7.114332], [2.372869, 4.132281, 6.269291], [0.788825, 1.951785, 5.769395], [7.139009, 3.600212, 15.519647], [3.948428, 8.123897, 16.835357], [5.527279, 5.814654, 17.08991], [3.930226, 3.705088, 18.057112], [5.524651, 8.637612, 18.879548], [3.939276, 6.485884, 19.421484], [5.521071, 4.395196, 20.117152], [3.936671, 5.997324, 0.43363], [5.523676, 3.906635, 1.129298], [3.940251, 1.754907, 1.671234], [5.514626, 6.687431, 2.49367], [3.942879, 4.577866, 3.460872], [5.532828, 2.268622, 3.715425], [2.385809, 6.792307, 5.031135], [5.542025, 8.440734, 14.781387], [3.957269, 6.260238, 14.281491], [5.545951, 4.167662, 13.43645], [3.959432, 9.103131, 12.713477], [5.543677, 6.957608, 12.073892], [3.959109, 4.85036, 11.343354], [5.543533, 2.725587, 10.60598], [3.959133, 7.666932, 9.944802], [5.543509, 5.542159, 9.207428], [3.959277, 3.434911, 8.47689], [5.543832, 1.289388, 7.837305], [3.961551, 6.224857, 7.114332], [5.541669, 4.132281, 6.269291], [3.957625, 1.951785, 5.769395], [0.801409, 3.600212, 15.519647], [7.117228, 8.123897, 16.835357], [8.696079, 5.814654, 17.08991], [7.099026, 3.705088, 18.057112], [8.693451, 8.637612, 18.879548], [7.108076, 6.485884, 19.421484], [8.689871, 4.395196, 20.117152], [7.105471, 5.997324, 0.43363], [8.692476, 3.906635, 1.129298], [7.109051, 1.754907, 1.671234], [8.683426, 6.687431, 2.49367], [7.111679, 4.577866, 3.460872], [8.701628, 2.268622, 3.715425], [5.554609, 6.792307, 5.031135], [8.710825, 8.440734, 14.781387], [7.126069, 6.260238, 14.281491], [8.714751, 4.167662, 13.43645], [7.128232, 9.103131, 12.713477], [8.712477, 6.957608, 12.073892], [7.127909, 4.85036, 11.343354], [8.712333, 2.725587, 10.60598], [7.127933, 7.666932, 9.944802], [8.712309, 5.542159, 9.207428], [7.128077, 3.434911, 8.47689], [8.712632, 1.289388, 7.837305], [7.130351, 6.224857, 7.114332], [8.710469, 4.132281, 6.269291], [7.126425, 1.951785, 5.769395]]}, "relaxed_by_dft_angstrom": {"symbols": ["W", "W", "W", "W", "W", "W", "W", "W", "W", "W", "W", "W", "W", "W", "W", "W", "W", "W", "W", "W", "W", "W", "W", "W", "W", "W", "W", "W", "W", "W", "W", "W", "W", "W", "W", "W", "W", "W", "W", "W", "W", "W", "W", "W", "W", "W", "W", "W", "W", "W", "W", "W", "W", "W", "W", "W", "W", "W", "W", "W", "W", "W", "W", "W", "W", "W", "W", "W", "W", "W", "W", "W", "W", "W", "W", "W", "W", "W", "W", "W", "W", "W", "W", "W"], "cell": [[9.5064, 0.0, 0.0], [0.0, 7.085652, 0.0], [0.0, 3.306638, 20.520443]], "positions": [[3.996915, 3.588903, 15.539296], [0.775267, 8.171619, 16.817255], [2.34788, 5.810677, 17.122332], [0.736823, 3.701571, 18.064305], [2.341086, 8.6205, 18.886133], [0.757346, 6.487982, 19.422564], [2.335511, 4.38627, 20.125752], [0.751111, 6.006249, 0.42503], [2.341746, 3.904537, 1.128218], [0.756686, 1.772019, 1.664649], [2.321223, 6.690948, 2.486477], [0.76348, 4.581842, 3.42845], [2.359667, 2.2209, 3.733527], [8.750115, 6.803617, 5.011486], [2.380183, 8.383916, 14.762069], [0.794782, 6.221426, 14.262288], [2.389247, 4.145923, 13.441897], [0.799712, 9.100869, 12.711982], [2.382005, 6.95183, 12.055969], [0.797826, 4.84338, 11.342468], [2.383155, 2.723658, 10.603787], [0.798755, 7.668861, 9.946995], [2.382226, 5.549139, 9.208314], [0.797605, 3.440689, 8.494813], [2.384112, 1.29165, 7.8388], [0.804847, 6.246596, 7.108885], [2.379182, 4.171093, 6.288494], [0.795783, 2.008603, 5.788713], [7.165715, 3.588903, 15.539296], [3.944067, 8.171619, 16.817255], [5.51668, 5.810677, 17.122332], [3.905623, 3.701571, 18.064305], [5.509886, 8.6205, 18.886133], [3.926146, 6.487982, 19.422564], [5.504311, 4.38627, 20.125752], [3.919911, 6.006249, 0.42503], [5.510546, 3.904537, 1.128218], [3.925486, 1.772019, 1.664649], [5.490023, 6.690948, 2.486477], [3.93228, 4.581842, 3.42845], [5.528467, 2.2209, 3.733527], [2.412515, 6.803617, 5.011486], [5.548983, 8.383916, 14.762069], [3.963582, 6.221426, 14.262288], [5.558047, 4.145923, 13.441897], [3.968512, 9.100869, 12.711982], [5.550805, 6.95183, 12.055969], [3.966626, 4.84338, 11.342468], [5.551955, 2.723658, 10.603787], [3.967555, 7.668861, 9.946995], [5.551026, 5.549139, 9.208314], [3.966405, 3.440689, 8.494813], [5.552912, 1.29165, 7.8388], [3.973647, 6.246596, 7.108885], [5.547982, 4.171093, 6.288494], [3.964583, 2.008603, 5.788713], [0.828115, 3.588903, 15.539296], [7.112867, 8.171619, 16.817255], [8.68548, 5.810677, 17.122332], [7.074423, 3.701571, 18.064305], [8.678686, 8.6205, 18.886133], [7.094946, 6.487982, 19.422564], [8.673111, 4.38627, 20.125752], [7.088711, 6.006249, 0.42503], [8.679346, 3.904537, 1.128218], [7.094286, 1.772019, 1.664649], [8.658823, 6.690948, 2.486477], [7.10108, 4.581842, 3.42845], [8.697267, 2.2209, 3.733527], [5.581315, 6.803617, 5.011486], [8.717783, 8.383916, 14.762069], [7.132382, 6.221426, 14.262288], [8.726847, 4.145923, 13.441897], [7.137312, 9.100869, 12.711982], [8.719605, 6.95183, 12.055969], [7.135426, 4.84338, 11.342468], [8.720755, 2.723658, 10.603787], [7.136355, 7.668861, 9.946995], [8.719826, 5.549139, 9.208314], [7.135205, 3.440689, 8.494813], [8.721712, 1.29165, 7.8388], [7.142447, 6.246596, 7.108885], [8.716782, 4.171093, 6.288494], [7.133383, 2.008603, 5.788713]]}}, {"cell": "Σ5(210) tilt boundary with one Br", "site": "in place of one W, 0.3 Å from site 1, 6 neighbours at 2.54–2.81 Å and the next at 3.27", "energy_from_the_grain_eV": -3.204, "k_mesh": [4, 5, 2], "energy_eV": -865741.9590501942, "stress_GPa": [[2.6197, 0.0189, -0.2653], [0.0189, 4.4222, -0.8213], [-0.2653, -0.8213, -1.3885]], "total_site_moment_bohr_magnetons": 0.0, "start_made_by": "relaxation in the learned potential PET-OMat", "start_angstrom": {"symbols": ["W", "W", "W", "W", "W", "W", "W", "W", "W", "W", "W", "W", "W", "W", "W", "W", "W", "W", "W", "W", "W", "W", "W", "W", "W", "W", "W", "W", "Br", "W", "W", "W", "W", "W", "W", "W", "W", "W", "W", "W", "W", "W", "W", "W", "W", "W", "W", "W", "W", "W", "W", "W", "W", "W", "W", "W", "W", "W", "W", "W", "W", "W", "W", "W", "W", "W", "W", "W", "W", "W", "W", "W", "W", "W", "W", "W", "W", "W", "W", "W", "W", "W", "W", "W"], "cell": [[9.5064, 0.0, 0.0], [0.0, 7.085652, 0.0], [0.0, 3.306638, 20.520443]], "positions": [[3.748798, 3.596321, 15.54173], [0.767166, 8.229515, 16.816119], [2.358792, 5.862569, 17.150386], [0.74163, 3.771326, 18.076766], [2.354617, 8.695771, 18.884164], [0.772049, 6.563645, 19.438337], [2.352606, 4.45742, 20.135717], [0.768952, 6.074111, 0.427831], [2.35625, 3.971436, 1.142939], [0.774373, 1.836644, 1.679411], [2.344732, 6.75263, 2.486805], [0.775361, 4.643897, 3.447493], [2.365046, 2.271543, 3.742603], [8.731433, 6.816102, 5.014029], [2.376403, 8.290838, 14.739984], [0.763897, 6.16243, 14.293096], [2.381547, 4.081611, 13.362073], [0.792392, 9.043511, 12.701139], [2.376568, 6.887883, 12.051681], [0.781361, 4.788886, 11.341907], [2.377864, 2.66525, 10.591701], [0.795146, 7.61352, 9.937397], [2.376955, 5.501924, 9.198071], [0.792997, 3.3981, 8.495568], [2.378525, 1.24924, 7.83477], [0.796581, 6.205353, 7.094531], [2.37575, 4.144217, 6.299499], [0.79193, 1.984027, 5.789138], [7.149384, 3.428151, 15.641251], [3.962927, 8.229515, 16.816119], [5.502932, 5.918547, 17.20124], [3.947835, 3.771326, 18.076766], [5.523495, 8.692025, 18.889004], [3.940452, 6.563645, 19.438337], [5.528287, 4.453389, 20.141593], [3.936261, 6.074111, 0.427831], [5.522912, 3.970832, 1.146797], [3.934862, 1.836644, 1.679411], [5.510253, 6.753603, 2.487125], [3.942224, 4.643897, 3.447493], [5.530551, 2.272119, 3.74546], [2.396184, 6.817221, 5.013065], [5.536517, 8.329777, 14.722282], [3.987604, 6.16243, 14.293096], [5.573043, 4.069786, 13.481273], [3.964659, 9.043511, 12.701139], [5.542062, 6.882175, 12.043203], [3.97255, 4.788886, 11.341907], [5.542532, 2.670603, 10.596333], [3.960582, 7.61352, 9.937397], [5.549013, 5.500622, 9.20599], [3.96014, 3.3981, 8.495568], [5.547172, 1.250135, 7.836354], [3.966514, 6.205353, 7.094531], [5.544896, 4.145051, 6.301111], [3.960877, 1.984027, 5.789138], [1.043571, 3.596321, 15.54173], [7.118246, 8.101978, 16.826085], [8.721053, 5.918547, 17.20124], [7.097932, 3.77011, 18.142273], [8.69214, 8.692025, 18.889004], [7.10945, 6.568932, 19.471557], [8.683326, 4.453389, 20.141593], [7.105806, 6.076169, 0.439352], [8.695989, 3.970832, 1.146797], [7.107817, 1.835506, 1.689428], [8.685612, 6.753603, 2.487125], [7.111992, 4.639881, 3.452092], [8.705942, 2.272119, 3.74546], [5.567336, 6.816102, 5.014029], [8.72269, 8.329777, 14.722282], [7.12895, 6.208082, 14.202094], [8.696452, 4.069786, 13.481273], [7.131725, 9.0243, 12.667469], [8.717475, 6.882175, 12.043203], [7.130155, 4.775322, 11.343276], [8.719597, 2.670603, 10.596333], [7.131064, 7.61572, 9.942437], [8.711298, 5.500622, 9.20599], [7.129768, 3.39484, 8.494814], [8.716279, 1.250135, 7.836354], [7.134747, 6.206124, 7.0975], [8.713005, 4.145051, 6.301111], [7.129603, 1.984699, 5.787131]]}, "relaxed_by_dft_angstrom": {"symbols": ["W", "W", "W", "W", "W", "W", "W", "W", "W", "W", "W", "W", "W", "W", "W", "W", "W", "W", "W", "W", "W", "W", "W", "W", "W", "W", "W", "W", "Br", "W", "W", "W", "W", "W", "W", "W", "W", "W", "W", "W", "W", "W", "W", "W", "W", "W", "W", "W", "W", "W", "W", "W", "W", "W", "W", "W", "W", "W", "W", "W", "W", "W", "W", "W", "W", "W", "W", "W", "W", "W", "W", "W", "W", "W", "W", "W", "W", "W", "W", "W", "W", "W", "W", "W"], "cell": [[9.5064, 0.0, 0.0], [0.0, 7.085652, 0.0], [0.0, 3.306638, 20.520443]], "positions": [[3.745475, 3.580893, 15.514451], [0.764023, 8.180815, 16.82697], [2.353213, 5.838228, 17.153117], [0.747989, 3.745047, 18.084511], [2.347077, 8.679354, 18.891642], [0.762387, 6.53923, 19.444057], [2.341702, 4.440135, 20.144916], [0.755106, 6.051944, 0.434244], [2.344467, 3.955268, 1.14413], [0.761854, 1.813573, 1.680404], [2.313203, 6.729365, 2.503423], [0.767312, 4.616758, 3.440226], [2.364234, 2.259345, 3.73843], [8.785121, 6.818055, 5.012008], [2.375074, 8.313785, 14.737844], [0.767086, 6.173811, 14.29194], [2.380146, 4.103244, 13.352783], [0.799008, 9.066422, 12.700336], [2.381491, 6.915547, 12.046869], [0.78464, 4.812252, 11.346991], [2.38419, 2.685393, 10.587007], [0.80376, 7.637056, 9.935638], [2.384641, 5.525138, 9.200039], [0.801843, 3.423387, 8.494049], [2.389689, 1.268905, 7.839963], [0.814322, 6.225901, 7.105923], [2.385559, 4.15456, 6.302765], [0.804171, 1.998331, 5.795341], [7.133968, 3.282192, 15.653968], [3.95614, 8.191271, 16.824958], [5.483998, 5.901516, 17.198622], [3.933274, 3.745604, 18.070422], [5.517798, 8.690714, 18.884734], [3.93026, 6.540245, 19.439601], [5.516427, 4.443886, 20.135931], [3.921026, 6.054067, 0.431467], [5.510657, 3.952881, 1.144088], [3.922829, 1.813957, 1.678127], [5.485109, 6.730383, 2.492841], [3.934036, 4.617844, 3.437405], [5.529507, 2.252371, 3.744672], [2.427265, 6.817758, 5.023669], [5.516791, 8.367481, 14.732789], [3.984295, 6.177712, 14.288897], [5.576212, 4.102479, 13.459808], [3.961031, 9.065593, 12.697035], [5.55001, 6.909373, 12.045947], [3.981453, 4.81176, 11.346213], [5.551158, 2.691385, 10.5921], [3.966958, 7.636515, 9.934123], [5.558239, 5.524296, 9.205289], [3.969927, 3.423305, 8.493483], [5.557603, 1.271978, 7.836222], [3.981035, 6.225269, 7.104537], [5.555489, 4.161609, 6.292215], [3.970824, 1.997081, 5.795365], [1.052231, 3.581595, 15.535023], [7.111644, 8.007708, 16.844085], [8.723363, 5.899649, 17.202477], [7.101136, 3.751002, 18.149576], [8.685547, 8.686907, 18.885253], [7.099142, 6.545762, 19.473338], [8.674136, 4.44231, 20.138522], [7.091473, 6.063243, 0.441715], [8.683813, 3.951808, 1.144829], [7.094633, 1.815931, 1.689526], [8.648541, 6.729075, 2.494859], [7.103646, 4.617543, 3.449245], [8.703813, 2.252728, 3.744731], [5.582638, 6.820223, 5.012709], [8.736426, 8.37222, 14.735284], [7.131342, 6.253616, 14.185163], [8.694734, 4.102081, 13.470354], [7.133495, 9.056608, 12.663354], [8.720441, 6.908938, 12.048338], [7.13738, 4.80598, 11.336267], [8.724561, 2.691711, 10.594123], [7.138799, 7.639518, 9.936791], [8.718127, 5.524514, 9.205857], [7.139206, 3.418262, 8.486764], [8.728919, 1.27259, 7.83623], [7.150855, 6.228453, 7.095769], [8.722458, 4.162791, 6.29047], [7.140861, 1.996445, 5.789528]]}}, {"cell": "Σ5(210) tilt boundary with one Br", "site": "in place of one W, 0.5 Å from site 4, 6 neighbours at 2.49–2.90 Å and the next at 3.29", "energy_from_the_grain_eV": -2.985, "k_mesh": [4, 5, 2], "energy_eV": -865741.7254120319, "stress_GPa": [[2.7061, -0.0182, -0.2586], [-0.0182, 3.8484, 1.4077], [-0.2586, 1.4077, -1.9233]], "total_site_moment_bohr_magnetons": 0.0, "start_made_by": "relaxation in the learned potential PET-OMat", "start_angstrom": {"symbols": ["W", "W", "W", "Br", "W", "W", "W", "W", "W", "W", "W", "W", "W", "W", "W", "W", "W", "W", "W", "W", "W", "W", "W", "W", "W", "W", "W", "W", "W", "W", "W", "W", "W", "W", "W", "W", "W", "W", "W", "W", "W", "W", "W", "W", "W", "W", "W", "W", "W", "W", "W", "W", "W", "W", "W", "W", "W", "W", "W", "W", "W", "W", "W", "W", "W", "W", "W", "W", "W", "W", "W", "W", "W", "W", "W", "W", "W", "W", "W", "W", "W", "W", "W", "W"], "cell": [[9.5064, 0.0, 0.0], [0.0, 7.085652, 0.0], [0.0, 3.306638, 20.520443]], "positions": [[3.97512, 3.621061, 15.582259], [0.780647, 7.93816, 16.833293], [2.415142, 5.757112, 16.484881], [0.760333, 3.419962, 17.980746], [2.368706, 8.501004, 18.956941], [0.771851, 6.41967, 19.504183], [2.327239, 4.270008, 20.140515], [0.768207, 5.885207, 0.510053], [2.359618, 3.804738, 1.167631], [0.770218, 1.668204, 1.697859], [2.360158, 6.611732, 2.528368], [0.774393, 4.525921, 3.459434], [2.362092, 2.167283, 3.754369], [8.740402, 6.799658, 5.038544], [2.37403, 8.489538, 14.787307], [0.791351, 6.346105, 14.191043], [2.381365, 4.255396, 13.481643], [0.794126, 9.206826, 12.724194], [2.380224, 7.058815, 12.051943], [0.792556, 4.935563, 11.354531], [2.378856, 2.816919, 10.622473], [0.793465, 7.757361, 9.954026], [2.377768, 5.622909, 9.226336], [0.792169, 3.510891, 8.506468], [2.378871, 1.354779, 7.859989], [0.797148, 6.302506, 7.138045], [2.377, 4.20945, 6.293794], [0.792004, 2.04377, 5.817309], [7.154851, 3.621061, 15.582259], [3.935251, 8.127607, 16.835619], [5.527593, 5.739173, 17.208344], [4.033415, 3.604292, 18.137626], [5.523418, 8.498361, 18.918439], [3.914675, 6.374927, 19.416907], [5.521407, 4.288413, 20.187211], [3.939082, 5.901617, 0.458554], [5.525051, 3.810539, 1.145931], [3.929554, 1.685042, 1.67677], [5.513533, 6.616206, 2.505891], [3.944616, 4.515593, 3.462138], [5.533847, 2.165104, 3.756173], [2.389568, 6.799658, 5.038544], [5.545204, 8.484517, 14.790064], [3.96466, 6.335142, 14.240216], [5.550348, 4.255278, 13.475101], [3.962641, 9.20442, 12.729174], [5.545369, 7.058427, 12.052221], [3.964413, 4.935656, 11.354515], [5.546665, 2.816141, 10.621257], [3.964166, 7.756675, 9.957105], [5.545756, 5.621014, 9.226499], [3.961122, 3.509772, 8.504714], [5.547326, 1.353879, 7.857741], [3.966424, 6.303248, 7.132451], [5.544551, 4.210876, 6.289922], [3.9621, 2.04088, 5.81238], [0.811785, 3.605667, 15.493071], [7.132443, 8.127607, 16.835619], [8.640044, 5.757112, 16.484881], [6.993651, 3.604292, 18.137626], [8.67813, 8.501004, 18.956941], [7.135428, 6.374927, 19.416907], [8.715575, 4.270008, 20.140515], [7.103733, 5.901617, 0.458554], [8.690484, 3.804738, 1.167631], [7.117282, 1.685042, 1.67677], [8.666908, 6.611732, 2.528368], [7.11057, 4.515593, 3.462138], [8.705602, 2.167283, 3.754369], [5.564985, 6.797173, 5.02536], [8.716378, 8.489538, 14.787307], [7.124442, 6.335142, 14.240216], [8.719332, 4.255396, 13.481643], [7.132011, 9.20442, 12.729174], [8.710515, 7.058815, 12.051943], [7.127099, 4.935656, 11.354515], [8.714475, 2.816919, 10.622473], [7.129164, 7.756675, 9.957105], [8.713744, 5.622909, 9.226336], [7.129617, 3.509772, 8.504714], [8.715781, 1.354779, 7.859989], [7.134272, 6.303248, 7.132451], [8.712103, 4.20945, 6.293794], [7.128308, 2.04088, 5.81238]]}, "relaxed_by_dft_angstrom": {"symbols": ["W", "W", "W", "Br", "W", "W", "W", "W", "W", "W", "W", "W", "W", "W", "W", "W", "W", "W", "W", "W", "W", "W", "W", "W", "W", "W", "W", "W", "W", "W", "W", "W", "W", "W", "W", "W", "W", "W", "W", "W", "W", "W", "W", "W", "W", "W", "W", "W", "W", "W", "W", "W", "W", "W", "W", "W", "W", "W", "W", "W", "W", "W", "W", "W", "W", "W", "W", "W", "W", "W", "W", "W", "W", "W", "W", "W", "W", "W", "W", "W", "W", "W", "W", "W"], "cell": [[9.5064, 0.0, 0.0], [0.0, 7.085652, 0.0], [0.0, 3.306638, 20.520443]], "positions": [[3.972253, 3.613286, 15.562471], [0.781864, 7.872627, 16.84232], [2.452974, 5.740375, 16.404985], [0.77029, 3.272482, 17.928018], [2.379417, 8.487349, 18.968692], [0.7637, 6.421783, 19.548065], [2.319194, 4.273053, 20.153025], [0.756881, 5.895392, 0.526299], [2.347384, 3.795334, 1.183329], [0.759558, 1.6548, 1.717209], [2.337985, 6.604023, 2.536534], [0.767147, 4.507266, 3.464646], [2.363506, 2.167697, 3.76194], [8.771295, 6.806866, 5.040045], [2.370043, 8.544757, 14.793272], [0.791652, 6.376148, 14.198603], [2.374474, 4.270874, 13.457618], [0.794746, 9.213006, 12.714926], [2.380854, 7.067969, 12.057373], [0.797238, 4.949776, 11.344586], [2.381916, 2.823638, 10.617577], [0.798771, 7.765631, 9.948773], [2.384475, 5.632112, 9.220344], [0.798747, 3.520459, 8.503206], [2.386131, 1.363807, 7.860263], [0.811609, 6.310637, 7.136774], [2.384339, 4.213809, 6.293007], [0.799613, 2.053127, 5.819991], [7.134576, 3.61626, 15.551682], [3.935462, 8.10768, 16.853673], [5.524294, 5.714845, 17.225332], [4.036161, 3.583367, 18.145233], [5.517489, 8.492829, 18.937097], [3.914525, 6.365332, 19.436257], [5.513203, 4.285772, 20.190558], [3.928938, 5.898896, 0.478653], [5.51522, 3.812954, 1.161324], [3.920252, 1.674032, 1.683838], [5.48966, 6.613155, 2.52337], [3.940538, 4.497296, 3.477808], [5.531291, 2.171724, 3.765438], [2.421945, 6.80578, 5.044839], [5.544105, 8.517908, 14.797276], [3.961005, 6.365855, 14.242732], [5.547698, 4.270281, 13.455646], [3.965078, 9.207279, 12.725299], [5.548801, 7.066766, 12.052948], [3.970088, 4.947357, 11.350479], [5.55087, 2.822594, 10.616532], [3.969743, 7.762758, 9.954783], [5.551914, 5.627244, 9.216043], [3.968268, 3.517137, 8.498777], [5.555982, 1.360924, 7.857721], [3.979542, 6.309179, 7.137331], [5.550799, 4.215098, 6.281188], [3.970838, 2.045239, 5.810969], [0.792195, 3.591452, 15.460093], [7.129319, 8.100717, 16.854212], [8.621265, 5.74187, 16.407188], [6.976337, 3.580235, 18.129098], [8.662533, 8.489849, 18.965051], [7.123609, 6.361356, 19.431946], [8.705094, 4.271943, 20.145453], [7.092235, 5.899799, 0.473983], [8.681339, 3.795842, 1.181062], [7.107133, 1.673501, 1.681663], [8.639273, 6.606513, 2.530655], [7.10029, 4.499202, 3.473347], [8.697255, 2.169977, 3.761208], [5.597264, 6.800253, 5.031567], [8.717538, 8.542825, 14.794498], [7.129165, 6.365497, 14.241248], [8.721268, 4.271487, 13.456391], [7.13069, 9.206687, 12.724096], [8.717705, 7.06814, 12.056638], [7.12986, 4.947619, 11.349847], [8.72005, 2.823962, 10.61723], [7.134471, 7.762425, 9.954237], [8.719008, 5.632493, 9.219508], [7.135783, 3.517487, 8.498559], [8.725056, 1.364106, 7.859826], [7.150694, 6.309854, 7.136404], [8.717279, 4.216285, 6.292352], [7.13548, 2.046458, 5.810655]]}}], "run_times": ["r²SCAN equation of state in the DFT code (1 atoms): 12 s on 16 vCPUs (Intel Xeon).", "vibrations with the learned potential PET-OMat (128 atoms): 84 s on 16 vCPUs (AMD EPYC).", "search for sites, and vibrations, with the learned potential PET-OMat, 4 runs (84 to 128 atoms): 89 to 173 s each on 16 vCPUs (AMD EPYC).", "r²SCAN relaxation, 8 runs (84 to 128 atoms): 60 to 1,033 s each on 16 vCPUs (AMD EPYC, Intel Xeon).", "r²SCAN relaxation, 5 runs (96 to 128 atoms): 114 to 423 s each on 60 vCPUs (AMD EPYC).", "search for the boundary's structure with the learned potential PET-OMat, 3 runs (84 to 108 atoms): 39 to 58 s each on 16 vCPUs (AMD EPYC, Intel Xeon)."]}